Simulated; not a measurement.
{"series": "Quadrupole couplings: added H atoms in amorphous In–Ga–Zn oxide (In:Ga:Zn = 2:1:1)", "what_changes": "the site", "about": "These values are gathered from the members' own records, and the series may have further members that aren't given here. A pair of members is compared in the methods that have both. The methods disagree on it if two put it in opposite orders, each by more than any stated margin, and it's otherwise too close to tell if one is within that margin. Signs are counted likewise. A percentage is null where the mean size is within the margin. Agreement between methods doesn't show that they're right.", "quantities": [{"quantity": "the size of ²H's C_Q at an H on metal at charge −1, in MHz", "methods_and_checks": ["Plane-wave PAW DFT in VASP 6.6.1, with the potentials In_d, Ga_d_GW, Zn, O and H, at 450 eV, in a periodic amorphous cell of about 72 metal atoms, made self-consistent at the one k-point (¼, ¼, ¼). Each run begins with a rough one in PBEsol, which in a charged cell gives a BRMIX warning, as it starts from neutral atoms. Every run is a single point at a structure that r²SCAN relaxed in our DFT code, in a cell that a learned potential had quenched. A defect's structure is a minimum from a search about one site. It needn't be the lowest there, nor its charge the stable one. The cell has one defect for about 100 O, and a uniform background cancels any charge. Its O are matched to the perfect film's by the least movement, which also names any vacant site, and a distance from the defect is from the nearest of that site and its H. r²SCAN and LAK are meta-GGAs, and HSE06 is a screened hybrid. A quadrupole coupling, as NMR sees it, is C_Q = eQV_zz/h, where V_zz is the largest principal value in size of the electric field gradient at the nucleus, with the atoms at rest and no spin. η is that tensor's asymmetry, from 0 to 1, and near 1 the sign of C_Q means little. Q is 2.85783 for ²H, −25.58 for ¹⁷O, 772 for ¹¹⁵In, 107 for ⁷¹Ga and 122 for ⁶⁷Zn, in mb (Pyykkö, Mol. Phys. 116, 1328, 2018), the last good to 8%. The cores are frozen, so their polarisation is left out. The atoms described are any H, any hydroxyl's O, the nearest metal to any H on metal and, where electrons are trapped, the nearby metal or pair of metals whose spheres gain most s electrons in r²SCAN. Beside an H, those must also match the metals that hold the electrons in our DFT code. If that leaves no O or no metal, the most changed one is added, which is that within 4 Å whose 1s level the defect moves most, up or down. In, Ga and Zn count as bonded to O within 2.65, 2.35 and 2.5 Å, and to H within 2.45, 2.2 and 2.25, and H to O within 1.3. Against PySCF's r²SCAN with all electrons in 11 small molecules, the gradients at In, Ga and Zn were on average 10 to 12% too small with the usual potentials, and 2 to 4% with semicore ones, which free the next s and p shells. With either they were about 4% too small at O, and 3% too large at H. In four cells of amorphous InGaZnO₄, semicore potentials raised In's by 10%, Ga's by 9% and Zn's by 4%. No value here is corrected for that. In five defects' cells with the usual potentials, a cutoff of 600 eV or four k-points moved an element's in r²SCAN by under 1% on average. No larger cell was tried, and no second code has repeated a film. Against seven measured couplings of Zn, Ga and O in crystalline oxides and hydroxides, r²SCAN's median miss was 20%, which misses our bar of 15%, LAK's 20% and HSE06's 18%. r²SCAN's were 20 to 26% too small at three Ga, 43% at the one Zn, and up to 17% too large at three O. With semicore potentials, which we tried afterwards, its median miss was 18%. We found none at In or H, or in a film."], "members": [{"member": "cell 1, site 106, H 171 (In2)", "note": "Its form leaves a lasting rearrangement of the film. Its form is of a sort that usually isn't the lowest at this charge.", "r²SCAN": 0.063, "LAK": 0.066, "HSE06": 0.064}, {"member": "cell 1, site 144, H 171 (InGa)", "note": "Its form is of a sort that usually isn't the lowest at this charge.", "r²SCAN": 0.049, "LAK": 0.051, "HSE06": 0.052}, {"member": "cell 1, site 74, H 171 (InGa)", "note": "Its form is of a sort that usually isn't the lowest at this charge.", "r²SCAN": 0.031, "LAK": 0.033, "HSE06": 0.034}, {"member": "cell 1, site 85, H 171 (GaZn)", "note": "Its form is of a sort that usually isn't the lowest at this charge.", "r²SCAN": 0.076, "LAK": 0.078, "HSE06": 0.076}, {"member": "cell 2, site 107, H 171 (InZn)", "note": "Its form leaves a lasting rearrangement of the film. Its form is of a sort that usually isn't the lowest at this charge.", "r²SCAN": 0.081, "LAK": 0.084, "HSE06": 0.084}, {"member": "cell 2, site 152, H 171 (InGa)", "note": "Its form leaves a lasting rearrangement of the film. Its form is of a sort that usually isn't the lowest at this charge.", "r²SCAN": 0.065, "LAK": 0.068, "HSE06": 0.066}, {"member": "cell 2, site 155, H 171 (In)", "note": "Its form leaves a lasting rearrangement of the film. Its form is of a sort that usually isn't the lowest at this charge.", "r²SCAN": 0.055, "LAK": 0.057, "HSE06": 0.055}, {"member": "cell 2, site 84, H 171 (GaZn)", "note": "Its form is of a sort that usually isn't the lowest at this charge.", "r²SCAN": 0.078, "LAK": 0.081, "HSE06": 0.081}, {"member": "cell 3, site 115, H 171 (InGa)", "note": "Its form is of a sort that usually isn't the lowest at this charge.", "r²SCAN": 0.031, "LAK": 0.032, "HSE06": 0.032}, {"member": "cell 3, site 140, H 171 (InZn2)", "note": "Its form is of a sort that usually isn't the lowest at this charge.", "r²SCAN": 0.045, "LAK": 0.046, "HSE06": 0.046}, {"member": "cell 3, site 146, H 171 (Zn2)", "note": "Its form leaves a lasting rearrangement of the film. Its form is of a sort that usually isn't the lowest at this charge.", "r²SCAN": 0.058, "LAK": 0.06, "HSE06": 0.059}, {"member": "cell 3, site 80, H 171 (In2)", "note": "Its form is of a sort that usually isn't the lowest at this charge.", "r²SCAN": 0.03, "LAK": 0.032, "HSE06": 0.032}, {"member": "cell 4, site 132, H 171 (InZn)", "note": "Its form is of a sort that usually isn't the lowest at this charge.", "r²SCAN": 0.043, "LAK": 0.044, "HSE06": 0.044}, {"member": "cell 4, site 151, H 171 (InZn2)", "note": "Its form is of a sort that usually isn't the lowest at this charge.", "r²SCAN": 0.041, "LAK": 0.042, "HSE06": 0.043}, {"member": "cell 4, site 159, H 171 (In2Zn)", "note": "Its form leaves a lasting rearrangement of the film. Its form is of a sort that usually isn't the lowest at this charge.", "r²SCAN": 0.062, "LAK": 0.063, "HSE06": 0.064}, {"member": "cell 4, site 79, H 171 (Ga)", "note": "Its form is of a sort that usually isn't the lowest at this charge.", "r²SCAN": 0.074, "LAK": 0.077, "HSE06": 0.075}, {"member": "cell 5, site 146, H 171 (In2)", "note": "Its form is of a sort that usually isn't the lowest at this charge.", "r²SCAN": 0.069, "LAK": 0.072, "HSE06": 0.071}, {"member": "cell 5, site 170, H 171 (InZn)", "note": "Its form is of a sort that usually isn't the lowest at this charge.", "r²SCAN": 0.041, "LAK": 0.042, "HSE06": 0.042}, {"member": "cell 5, site 77, H 171 (In2)", "note": "Its form is of a sort that usually isn't the lowest at this charge.", "r²SCAN": 0.064, "LAK": 0.067, "HSE06": 0.066}, {"member": "cell 5, site 92, H 171 (In2)", "note": "Its form is of a sort that usually isn't the lowest at this charge.", "r²SCAN": 0.079, "LAK": 0.082, "HSE06": 0.08}, {"member": "cell 6, site 108, H 171 (InZn)", "note": "Its form is of a sort that usually isn't the lowest at this charge.", "r²SCAN": 0.063, "LAK": 0.064, "HSE06": 0.064}, {"member": "cell 6, site 131, H 171 (InGa)", "note": "Its form leaves a lasting rearrangement of the film. Its form is of a sort that usually isn't the lowest at this charge.", "r²SCAN": 0.083, "LAK": 0.087, "HSE06": 0.083}, {"member": "cell 6, site 140, H 171 (Zn2)", "note": "Its form is of a sort that usually isn't the lowest at this charge.", "r²SCAN": 0.073, "LAK": 0.074, "HSE06": 0.076}, {"member": "cell 6, site 99, H 171 (In)", "note": "Its form is of a sort that usually isn't the lowest at this charge.", "r²SCAN": 0.057, "LAK": 0.059, "HSE06": 0.057}, {"member": "cell 7, site 111, H 171 (InZn)", "note": "Its form is of a sort that usually isn't the lowest at this charge.", "r²SCAN": 0.064, "LAK": 0.066, "HSE06": 0.066}, {"member": "cell 7, site 149, H 171 (In)", "note": "Its form is of a sort that usually isn't the lowest at this charge.", "r²SCAN": 0.06, "LAK": 0.063, "HSE06": 0.061}, {"member": "cell 7, site 160, H 171 (Ga2)", "note": "Its form is of a sort that usually isn't the lowest at this charge.", "r²SCAN": 0.072, "LAK": 0.075, "HSE06": 0.075}, {"member": "cell 7, site 90, H 171 (In)", "note": "Its form leaves a lasting rearrangement of the film. Its form is of a sort that usually isn't the lowest at this charge.", "r²SCAN": 0.052, "LAK": 0.054, "HSE06": 0.053}, {"member": "cell 8, site 120, H 171 (InGa)", "note": "Its form leaves a lasting rearrangement of the film. Its form is of a sort that usually isn't the lowest at this charge. Its form relaxes to another structure in HSE06.", "r²SCAN": 0.059, "LAK": 0.061, "HSE06": 0.062}, {"member": "cell 8, site 126, H 171 (Ga)", "note": "Its form is of a sort that usually isn't the lowest at this charge.", "r²SCAN": 0.058, "LAK": 0.06, "HSE06": 0.059}, {"member": "cell 8, site 147, H 171 (In2)", "note": "Its form is of a sort that usually isn't the lowest at this charge.", "r²SCAN": 0.065, "LAK": 0.067, "HSE06": 0.065}, {"member": "cell 8, site 152, H 171 (In2)", "note": "Its form is of a sort that usually isn't the lowest at this charge.", "r²SCAN": 0.056, "LAK": 0.058, "HSE06": 0.057}], "agreement": {"margin": 0.002, "all methods": {"on_each_member's_sign": {"agree": 32, "disagree": 0}, "on_each_pair's_order": {"agree": 435, "disagree": 0, "too_close_to_tell": 61}}, "LAK against r²SCAN": {"on_each_member's_sign": {"agree": 32, "disagree": 0}, "on_each_pair's_order": {"agree": 444, "disagree": 0, "too_close_to_tell": 52}, "mean_difference": 0.00213, "mean_absolute_difference_as_percent_of_the_mean_size": 3.6, "mean_absolute_difference_in_changes_between_members_as_percent_of_their_mean_size": 5.5}, "HSE06 against r²SCAN": {"on_each_member's_sign": {"agree": 32, "disagree": 0}, "on_each_pair's_order": {"agree": 437, "disagree": 0, "too_close_to_tell": 59}, "mean_difference": 0.00147, "mean_absolute_difference_as_percent_of_the_mean_size": 2.5, "mean_absolute_difference_in_changes_between_members_as_percent_of_their_mean_size": 6.7}}}, {"quantity": "the size of ²H's C_Q at a hydroxyl's H at charge −1 (with two electrons trapped on metals), in MHz", "methods_and_checks": ["Plane-wave PAW DFT in VASP 6.6.1, with the potentials In_d, Ga_d_GW, Zn, O and H, at 450 eV, in a periodic amorphous cell of about 72 metal atoms, made self-consistent at the one k-point (¼, ¼, ¼). Each run begins with a rough one in PBEsol, which in a charged cell gives a BRMIX warning, as it starts from neutral atoms. Every run is a single point at a structure that r²SCAN relaxed in our DFT code, in a cell that a learned potential had quenched. A defect's structure is a minimum from a search about one site. It needn't be the lowest there, nor its charge the stable one. The cell has one defect for about 100 O, and a uniform background cancels any charge. Its O are matched to the perfect film's by the least movement, which also names any vacant site, and a distance from the defect is from the nearest of that site and its H. r²SCAN and LAK are meta-GGAs, and HSE06 is a screened hybrid. A quadrupole coupling, as NMR sees it, is C_Q = eQV_zz/h, where V_zz is the largest principal value in size of the electric field gradient at the nucleus, with the atoms at rest and no spin. η is that tensor's asymmetry, from 0 to 1, and near 1 the sign of C_Q means little. Q is 2.85783 for ²H, −25.58 for ¹⁷O, 772 for ¹¹⁵In, 107 for ⁷¹Ga and 122 for ⁶⁷Zn, in mb (Pyykkö, Mol. Phys. 116, 1328, 2018), the last good to 8%. The cores are frozen, so their polarisation is left out. The atoms described are any H, any hydroxyl's O, the nearest metal to any H on metal and, where electrons are trapped, the nearby metal or pair of metals whose spheres gain most s electrons in r²SCAN. Beside an H, those must also match the metals that hold the electrons in our DFT code. If that leaves no O or no metal, the most changed one is added, which is that within 4 Å whose 1s level the defect moves most, up or down. In, Ga and Zn count as bonded to O within 2.65, 2.35 and 2.5 Å, and to H within 2.45, 2.2 and 2.25, and H to O within 1.3. Against PySCF's r²SCAN with all electrons in 11 small molecules, the gradients at In, Ga and Zn were on average 10 to 12% too small with the usual potentials, and 2 to 4% with semicore ones, which free the next s and p shells. With either they were about 4% too small at O, and 3% too large at H. In four cells of amorphous InGaZnO₄, semicore potentials raised In's by 10%, Ga's by 9% and Zn's by 4%. No value here is corrected for that. In five defects' cells with the usual potentials, a cutoff of 600 eV or four k-points moved an element's in r²SCAN by under 1% on average. No larger cell was tried, and no second code has repeated a film. Against seven measured couplings of Zn, Ga and O in crystalline oxides and hydroxides, r²SCAN's median miss was 20%, which misses our bar of 15%, LAK's 20% and HSE06's 18%. r²SCAN's were 20 to 26% too small at three Ga, 43% at the one Zn, and up to 17% too large at three O. With semicore potentials, which we tried afterwards, its median miss was 18%. We found none at In or H, or in a film."], "members": [{"member": "cell 1, site 106, H 171 (In3)", "note": "Its form is shallow in r²SCAN, and may ionise in a larger cell. Its form leaves a lasting rearrangement of the film. Its form is of a sort that in HSE06 is almost never as stable as charge +1, except in Ga-rich films with no In.", "r²SCAN": 0.183, "LAK": 0.181, "HSE06": 0.184}, {"member": "cell 1, site 144, H 171 (InGa)", "note": "Its form leaves a lasting rearrangement of the film. Its form is of a sort that in HSE06 is almost never as stable as charge +1, except in Ga-rich films with no In.", "r²SCAN": 0.152, "LAK": 0.147, "HSE06": 0.151}, {"member": "cell 1, site 74, H 171 (In2Zn)", "note": "Its form is of a sort that in HSE06 is almost never as stable as charge +1, except in Ga-rich films with no In.", "r²SCAN": 0.215, "LAK": 0.213, "HSE06": 0.217}, {"member": "cell 1, site 85, H 171 (InZn)", "note": "Its form is shallow in r²SCAN, and may ionise in a larger cell. Its form lies over another that a wider search found at its site. Its form is of a sort that in HSE06 is almost never as stable as charge +1, except in Ga-rich films with no In.", "r²SCAN": 0.291, "LAK": 0.292, "HSE06": 0.293}, {"member": "cell 2, site 107, H 171 (In2Zn)", "note": "Its form is shallow in r²SCAN, and may ionise in a larger cell. Its form is of a sort that in HSE06 is almost never as stable as charge +1, except in Ga-rich films with no In.", "r²SCAN": 0.292, "LAK": 0.293, "HSE06": 0.294}, {"member": "cell 2, site 152, H 171 (InGa2)", "note": "Its form is shallow in r²SCAN, and may ionise in a larger cell. Its form leaves a lasting rearrangement of the film. Its form is of a sort that in HSE06 is almost never as stable as charge +1, except in Ga-rich films with no In.", "r²SCAN": 0.269, "LAK": 0.27, "HSE06": 0.271}, {"member": "cell 2, site 155, H 171 (In3)", "note": "Its form leaves a lasting rearrangement of the film. Its form lies over another that a wider search found at its site. Its form is of a sort that in HSE06 is almost never as stable as charge +1, except in Ga-rich films with no In.", "r²SCAN": 0.3, "LAK": 0.301, "HSE06": 0.301}, {"member": "cell 2, site 84, H 171 (In2)", "note": "Its form is shallow in r²SCAN, and may ionise in a larger cell. Its form is of a sort that in HSE06 is almost never as stable as charge +1, except in Ga-rich films with no In.", "r²SCAN": 0.295, "LAK": 0.296, "HSE06": 0.296}, {"member": "cell 3, site 115, H 171 (In2Zn)", "note": "Its form is shallow in r²SCAN, and may ionise in a larger cell. Its form is of a sort that in HSE06 is almost never as stable as charge +1, except in Ga-rich films with no In.", "r²SCAN": 0.25, "LAK": 0.249, "HSE06": 0.251}, {"member": "cell 3, site 140, H 171 (GaZn2)", "note": "Its form is shallow in r²SCAN, and may ionise in a larger cell. Its form is of a sort that in HSE06 is almost never as stable as charge +1, except in Ga-rich films with no In.", "r²SCAN": 0.209, "LAK": 0.207, "HSE06": 0.21}, {"member": "cell 3, site 146, H 171 (InGa)", "note": "Its form is shallow in r²SCAN, and may ionise in a larger cell. Its form leaves a lasting rearrangement of the film. Its form is of a sort that in HSE06 is almost never as stable as charge +1, except in Ga-rich films with no In. Its form relaxes to another structure in HSE06.", "r²SCAN": 0.25, "LAK": 0.25, "HSE06": 0.252}, {"member": "cell 3, site 80, H 171 (In3)", "note": "Its form is shallow in r²SCAN, and may ionise in a larger cell. Its form leaves a lasting rearrangement of the film. Its form is of a sort that in HSE06 is almost never as stable as charge +1, except in Ga-rich films with no In.", "r²SCAN": 0.185, "LAK": 0.183, "HSE06": 0.186}, {"member": "cell 4, site 132, H 171 (InZn2)", "note": "Its form leaves a lasting rearrangement of the film. Its form is of a sort that in HSE06 is almost never as stable as charge +1, except in Ga-rich films with no In. Its form relaxes to another structure in HSE06.", "r²SCAN": 0.261, "LAK": 0.26, "HSE06": 0.263}, {"member": "cell 4, site 151, H 171 (InGa)", "note": "Its form is shallow in r²SCAN, and may ionise in a larger cell. Its form is of a sort that in HSE06 is almost never as stable as charge +1, except in Ga-rich films with no In. Its form relaxes to another structure in HSE06.", "r²SCAN": 0.25, "LAK": 0.249, "HSE06": 0.252}, {"member": "cell 4, site 159, H 171 (In3)", "note": "Its form leaves a lasting rearrangement of the film. Its form is of a sort that in HSE06 is almost never as stable as charge +1, except in Ga-rich films with no In. Its form relaxes to another structure in HSE06.", "r²SCAN": 0.21, "LAK": 0.209, "HSE06": 0.211}, {"member": "cell 4, site 79, H 171 (InGaZn)", "note": "Its form is shallow in r²SCAN, and may ionise in a larger cell. Its form leaves a lasting rearrangement of the film. Its form is of a sort that in HSE06 is almost never as stable as charge +1, except in Ga-rich films with no In.", "r²SCAN": 0.25, "LAK": 0.249, "HSE06": 0.252}, {"member": "cell 5, site 146, H 171 (InZn2)", "note": "Its form is shallow in r²SCAN, and may ionise in a larger cell. Its form is of a sort that in HSE06 is almost never as stable as charge +1, except in Ga-rich films with no In.", "r²SCAN": 0.095, "LAK": 0.088, "HSE06": 0.095}, {"member": "cell 5, site 170, H 171 (In2Zn)", "note": "Its form is shallow in r²SCAN, and may ionise in a larger cell. Its form lies over another that a wider search found at its site. Its form is of a sort that in HSE06 is almost never as stable as charge +1, except in Ga-rich films with no In.", "r²SCAN": 0.228, "LAK": 0.227, "HSE06": 0.229}, {"member": "cell 5, site 77, H 171 (InGaZn)", "note": "Its form is shallow in r²SCAN, and may ionise in a larger cell. Its form leaves a lasting rearrangement of the film. Its form is of a sort that in HSE06 is almost never as stable as charge +1, except in Ga-rich films with no In.", "r²SCAN": 0.277, "LAK": 0.276, "HSE06": 0.278}, {"member": "cell 5, site 92, H 171 (In2Ga)", "note": "Its form is of a sort that in HSE06 is almost never as stable as charge +1, except in Ga-rich films with no In.", "r²SCAN": 0.114, "LAK": 0.107, "HSE06": 0.113}, {"member": "cell 6, site 108, H 171 (Zn2)", "note": "Its form leaves a lasting rearrangement of the film. Its form is of a sort that in HSE06 is almost never as stable as charge +1, except in Ga-rich films with no In.", "r²SCAN": 0.238, "LAK": 0.236, "HSE06": 0.239}, {"member": "cell 6, site 131, H 171 (InGa)", "note": "Its form leaves a lasting rearrangement of the film. Its form is of a sort that in HSE06 is almost never as stable as charge +1, except in Ga-rich films with no In.", "r²SCAN": 0.22, "LAK": 0.218, "HSE06": 0.221}, {"member": "cell 6, site 140, H 171 (InZn2)", "note": "Its form is shallow in r²SCAN, and may ionise in a larger cell. Its form is of a sort that in HSE06 is almost never as stable as charge +1, except in Ga-rich films with no In.", "r²SCAN": 0.28, "LAK": 0.279, "HSE06": 0.282}, {"member": "cell 6, site 99, H 171 (In2Zn)", "note": "Its form is shallow in r²SCAN, and may ionise in a larger cell. Its form is of a sort that in HSE06 is almost never as stable as charge +1, except in Ga-rich films with no In.", "r²SCAN": 0.288, "LAK": 0.288, "HSE06": 0.291}, {"member": "cell 7, site 111, H 171 (InZn2)", "note": "Its form is of a sort that in HSE06 is almost never as stable as charge +1, except in Ga-rich films with no In.", "r²SCAN": 0.22, "LAK": 0.219, "HSE06": 0.222}, {"member": "cell 7, site 149, H 171 (In3)", "note": "Its form is shallow in r²SCAN, and may ionise in a larger cell. Its form lies over another that a wider search found at its site. Its form is of a sort that in HSE06 is almost never as stable as charge +1, except in Ga-rich films with no In.", "r²SCAN": 0.264, "LAK": 0.263, "HSE06": 0.267}, {"member": "cell 7, site 149, from a search of the whole cell, H 171 (In2Zn)", "note": "Its form leaves a lasting rearrangement of the film. Its form is of a sort that in HSE06 is almost never as stable as charge +1, except in Ga-rich films with no In.", "r²SCAN": 0.25, "LAK": 0.249, "HSE06": 0.25}, {"member": "cell 7, site 160, H 171 (InGaZn)", "note": "Its form leaves a lasting rearrangement of the film. Its form is of a sort that in HSE06 is almost never as stable as charge +1, except in Ga-rich films with no In. Its form relaxes to another structure in HSE06.", "r²SCAN": 0.265, "LAK": 0.264, "HSE06": 0.266}, {"member": "cell 7, site 90, H 171 (In3)", "note": "Its form leaves a lasting rearrangement of the film. Its form is of a sort that in HSE06 is almost never as stable as charge +1, except in Ga-rich films with no In.", "r²SCAN": 0.249, "LAK": 0.248, "HSE06": 0.25}, {"member": "cell 8, site 120, H 171 (InZn)", "note": "Its form is shallow in r²SCAN, and may ionise in a larger cell. Its form is of a sort that in HSE06 is almost never as stable as charge +1, except in Ga-rich films with no In.", "r²SCAN": 0.265, "LAK": 0.264, "HSE06": 0.267}, {"member": "cell 8, site 126, H 171 (GaZn)", "note": "Its form leaves a lasting rearrangement of the film. Its form is of a sort that in HSE06 is almost never as stable as charge +1, except in Ga-rich films with no In.", "r²SCAN": 0.241, "LAK": 0.239, "HSE06": 0.242}, {"member": "cell 8, site 147, H 171 (In2Ga)", "note": "Its form is shallow in r²SCAN, and may ionise in a larger cell. Its form leaves a lasting rearrangement of the film. Its form is of a sort that in HSE06 is almost never as stable as charge +1, except in Ga-rich films with no In.", "r²SCAN": 0.265, "LAK": 0.264, "HSE06": 0.267}, {"member": "cell 8, site 152, H 171 (InGaZn)", "note": "Its form is shallow in r²SCAN, and may ionise in a larger cell. Its form lies over another that a wider search found at its site. Its form is of a sort that in HSE06 is almost never as stable as charge +1, except in Ga-rich films with no In.", "r²SCAN": 0.251, "LAK": 0.25, "HSE06": 0.254}], "agreement": {"margin": 0.002, "all methods": {"on_each_member's_sign": {"agree": 33, "disagree": 0}, "on_each_pair's_order": {"agree": 495, "disagree": 0, "too_close_to_tell": 33}}, "LAK against r²SCAN": {"on_each_member's_sign": {"agree": 33, "disagree": 0}, "on_each_pair's_order": {"agree": 497, "disagree": 0, "too_close_to_tell": 31}, "mean_difference": -0.00133, "mean_absolute_difference_as_percent_of_the_mean_size": 0.7, "mean_absolute_difference_in_changes_between_members_as_percent_of_their_mean_size": 3.5}, "HSE06 against r²SCAN": {"on_each_member's_sign": {"agree": 33, "disagree": 0}, "on_each_pair's_order": {"agree": 495, "disagree": 0, "too_close_to_tell": 33}, "mean_difference": 0.00136, "mean_absolute_difference_as_percent_of_the_mean_size": 0.6, "mean_absolute_difference_in_changes_between_members_as_percent_of_their_mean_size": 2.0}}}, {"quantity": "the size of ²H's C_Q at a hydroxyl's H at charge +1, in MHz", "methods_and_checks": ["Plane-wave PAW DFT in VASP 6.6.1, with the potentials In_d, Ga_d_GW, Zn, O and H, at 450 eV, in a periodic amorphous cell of about 72 metal atoms, made self-consistent at the one k-point (¼, ¼, ¼). Each run begins with a rough one in PBEsol, which in a charged cell gives a BRMIX warning, as it starts from neutral atoms. Every run is a single point at a structure that r²SCAN relaxed in our DFT code, in a cell that a learned potential had quenched. A defect's structure is a minimum from a search about one site. It needn't be the lowest there, nor its charge the stable one. The cell has one defect for about 100 O, and a uniform background cancels any charge. Its O are matched to the perfect film's by the least movement, which also names any vacant site, and a distance from the defect is from the nearest of that site and its H. r²SCAN and LAK are meta-GGAs, and HSE06 is a screened hybrid. A quadrupole coupling, as NMR sees it, is C_Q = eQV_zz/h, where V_zz is the largest principal value in size of the electric field gradient at the nucleus, with the atoms at rest and no spin. η is that tensor's asymmetry, from 0 to 1, and near 1 the sign of C_Q means little. Q is 2.85783 for ²H, −25.58 for ¹⁷O, 772 for ¹¹⁵In, 107 for ⁷¹Ga and 122 for ⁶⁷Zn, in mb (Pyykkö, Mol. Phys. 116, 1328, 2018), the last good to 8%. The cores are frozen, so their polarisation is left out. The atoms described are any H, any hydroxyl's O, the nearest metal to any H on metal and, where electrons are trapped, the nearby metal or pair of metals whose spheres gain most s electrons in r²SCAN. Beside an H, those must also match the metals that hold the electrons in our DFT code. If that leaves no O or no metal, the most changed one is added, which is that within 4 Å whose 1s level the defect moves most, up or down. In, Ga and Zn count as bonded to O within 2.65, 2.35 and 2.5 Å, and to H within 2.45, 2.2 and 2.25, and H to O within 1.3. Against PySCF's r²SCAN with all electrons in 11 small molecules, the gradients at In, Ga and Zn were on average 10 to 12% too small with the usual potentials, and 2 to 4% with semicore ones, which free the next s and p shells. With either they were about 4% too small at O, and 3% too large at H. In four cells of amorphous InGaZnO₄, semicore potentials raised In's by 10%, Ga's by 9% and Zn's by 4%. No value here is corrected for that. In five defects' cells with the usual potentials, a cutoff of 600 eV or four k-points moved an element's in r²SCAN by under 1% on average. No larger cell was tried, and no second code has repeated a film. Against seven measured couplings of Zn, Ga and O in crystalline oxides and hydroxides, r²SCAN's median miss was 20%, which misses our bar of 15%, LAK's 20% and HSE06's 18%. r²SCAN's were 20 to 26% too small at three Ga, 43% at the one Zn, and up to 17% too large at three O. With semicore potentials, which we tried afterwards, its median miss was 18%. We found none at In or H, or in a film."], "members": [{"member": "cell 1, site 106, H 171 (In3)", "r²SCAN": 0.292, "LAK": 0.292, "HSE06": 0.294}, {"member": "cell 1, site 144, H 171 (In2)", "r²SCAN": 0.256, "LAK": 0.255, "HSE06": 0.257}, {"member": "cell 1, site 74, H 171 (In2Ga)", "r²SCAN": 0.262, "LAK": 0.262, "HSE06": 0.263}, {"member": "cell 1, site 85, H 171 (In3)", "r²SCAN": 0.232, "LAK": 0.231, "HSE06": 0.234}, {"member": "cell 2, site 107, H 171 (In2Zn)", "r²SCAN": 0.299, "LAK": 0.3, "HSE06": 0.301}, {"member": "cell 2, site 152, H 171 (In3)", "note": "Its form leaves a lasting rearrangement of the film.", "r²SCAN": 0.233, "LAK": 0.231, "HSE06": 0.234}, {"member": "cell 2, site 155, H 171 (In3)", "r²SCAN": 0.262, "LAK": 0.261, "HSE06": 0.263}, {"member": "cell 2, site 84, H 171 (InZn2)", "note": "Its form leaves a lasting rearrangement of the film.", "r²SCAN": 0.199, "LAK": 0.197, "HSE06": 0.199}, {"member": "cell 3, site 115, H 171 (InGaZn)", "r²SCAN": 0.142, "LAK": 0.137, "HSE06": 0.142}, {"member": "cell 3, site 140, H 171 (InZn2)", "r²SCAN": 0.173, "LAK": 0.169, "HSE06": 0.173}, {"member": "cell 3, site 146, H 171 (InGaZn)", "r²SCAN": 0.2, "LAK": 0.198, "HSE06": 0.2}, {"member": "cell 3, site 80, H 171 (In3)", "r²SCAN": 0.299, "LAK": 0.3, "HSE06": 0.301}, {"member": "cell 4, site 132, H 171 (Ga2)", "r²SCAN": 0.171, "LAK": 0.167, "HSE06": 0.172}, {"member": "cell 4, site 151, H 171 (In2Zn)", "r²SCAN": 0.214, "LAK": 0.213, "HSE06": 0.215}, {"member": "cell 4, site 159, H 171 (InZn)", "r²SCAN": 0.225, "LAK": 0.224, "HSE06": 0.226}, {"member": "cell 4, site 79, H 171 (GaZn)", "note": "Its form relaxes to another structure in HSE06.", "r²SCAN": 0.185, "LAK": 0.182, "HSE06": 0.185}, {"member": "cell 5, site 146, H 171 (InGa)", "r²SCAN": 0.298, "LAK": 0.298, "HSE06": 0.3}, {"member": "cell 5, site 170, H 171 (In2Ga)", "r²SCAN": 0.233, "LAK": 0.232, "HSE06": 0.234}, {"member": "cell 5, site 77, H 171 (In2Zn)", "r²SCAN": 0.267, "LAK": 0.267, "HSE06": 0.269}, {"member": "cell 5, site 92, H 171 (In3)", "r²SCAN": 0.201, "LAK": 0.199, "HSE06": 0.202}, {"member": "cell 6, site 108, H 171 (In2Zn)", "note": "Its form leaves a lasting rearrangement of the film.", "r²SCAN": 0.177, "LAK": 0.174, "HSE06": 0.177}, {"member": "cell 6, site 131, H 171 (InGaZn)", "note": "Its form lies over another that a wider search found at its site.", "r²SCAN": 0.161, "LAK": 0.157, "HSE06": 0.161}, {"member": "cell 6, site 140, H 171 (GaZn2)", "r²SCAN": 0.277, "LAK": 0.276, "HSE06": 0.279}, {"member": "cell 6, site 99, H 171 (In2Zn)", "r²SCAN": 0.175, "LAK": 0.172, "HSE06": 0.175}, {"member": "cell 7, site 111, H 171 (InGaZn)", "r²SCAN": 0.157, "LAK": 0.153, "HSE06": 0.157}, {"member": "cell 7, site 149, H 171 (In2Zn)", "note": "Its form lies over another that a wider search found at its site.", "r²SCAN": 0.259, "LAK": 0.259, "HSE06": 0.26}, {"member": "cell 7, site 149, from a later search, H 171 (In2Zn)", "note": "Its form leaves a lasting rearrangement of the film.", "r²SCAN": 0.244, "LAK": 0.244, "HSE06": 0.245}, {"member": "cell 7, site 160, H 171 (Ga2)", "r²SCAN": 0.246, "LAK": 0.245, "HSE06": 0.247}, {"member": "cell 7, site 90, H 171 (In3)", "note": "Its form lies over another that a wider search found at its site.", "r²SCAN": 0.298, "LAK": 0.299, "HSE06": 0.299}, {"member": "cell 8, site 120, H 171 (InGa)", "note": "Its form leaves a lasting rearrangement of the film. Its form lies over another that a wider search found at its site.", "r²SCAN": 0.242, "LAK": 0.241, "HSE06": 0.243}, {"member": "cell 8, site 126, H 171 (InZn2)", "note": "Its form leaves a lasting rearrangement of the film.", "r²SCAN": 0.282, "LAK": 0.283, "HSE06": 0.283}, {"member": "cell 8, site 147, H 171 (In2)", "r²SCAN": 0.294, "LAK": 0.294, "HSE06": 0.297}, {"member": "cell 8, site 152, H 171 (In3)", "note": "Its form leaves a lasting rearrangement of the film.", "r²SCAN": 0.238, "LAK": 0.237, "HSE06": 0.239}], "agreement": {"margin": 0.002, "all methods": {"on_each_member's_sign": {"agree": 33, "disagree": 0}, "on_each_pair's_order": {"agree": 507, "disagree": 0, "too_close_to_tell": 21}}, "LAK against r²SCAN": {"on_each_member's_sign": {"agree": 33, "disagree": 0}, "on_each_pair's_order": {"agree": 508, "disagree": 0, "too_close_to_tell": 20}, "mean_difference": -0.00133, "mean_absolute_difference_as_percent_of_the_mean_size": 0.7, "mean_absolute_difference_in_changes_between_members_as_percent_of_their_mean_size": 3.4}, "HSE06 against r²SCAN": {"on_each_member's_sign": {"agree": 33, "disagree": 0}, "on_each_pair's_order": {"agree": 508, "disagree": 0, "too_close_to_tell": 20}, "mean_difference": 0.001, "mean_absolute_difference_as_percent_of_the_mean_size": 0.4, "mean_absolute_difference_in_changes_between_members_as_percent_of_their_mean_size": 1.5}}}, {"quantity": "the size of ¹¹⁵In's C_Q at a metal with a share of the trapped electrons at charge −1 (with two electrons trapped on metals), in MHz", "methods_and_checks": ["Plane-wave PAW DFT in VASP 6.6.1, with the potentials In_d, Ga_d_GW, Zn, O and H, at 450 eV, in a periodic amorphous cell of about 72 metal atoms, made self-consistent at the one k-point (¼, ¼, ¼). Each run begins with a rough one in PBEsol, which in a charged cell gives a BRMIX warning, as it starts from neutral atoms. Every run is a single point at a structure that r²SCAN relaxed in our DFT code, in a cell that a learned potential had quenched. A defect's structure is a minimum from a search about one site. It needn't be the lowest there, nor its charge the stable one. The cell has one defect for about 100 O, and a uniform background cancels any charge. Its O are matched to the perfect film's by the least movement, which also names any vacant site, and a distance from the defect is from the nearest of that site and its H. r²SCAN and LAK are meta-GGAs, and HSE06 is a screened hybrid. A quadrupole coupling, as NMR sees it, is C_Q = eQV_zz/h, where V_zz is the largest principal value in size of the electric field gradient at the nucleus, with the atoms at rest and no spin. η is that tensor's asymmetry, from 0 to 1, and near 1 the sign of C_Q means little. Q is 2.85783 for ²H, −25.58 for ¹⁷O, 772 for ¹¹⁵In, 107 for ⁷¹Ga and 122 for ⁶⁷Zn, in mb (Pyykkö, Mol. Phys. 116, 1328, 2018), the last good to 8%. The cores are frozen, so their polarisation is left out. The atoms described are any H, any hydroxyl's O, the nearest metal to any H on metal and, where electrons are trapped, the nearby metal or pair of metals whose spheres gain most s electrons in r²SCAN. Beside an H, those must also match the metals that hold the electrons in our DFT code. If that leaves no O or no metal, the most changed one is added, which is that within 4 Å whose 1s level the defect moves most, up or down. In, Ga and Zn count as bonded to O within 2.65, 2.35 and 2.5 Å, and to H within 2.45, 2.2 and 2.25, and H to O within 1.3. Against PySCF's r²SCAN with all electrons in 11 small molecules, the gradients at In, Ga and Zn were on average 10 to 12% too small with the usual potentials, and 2 to 4% with semicore ones, which free the next s and p shells. With either they were about 4% too small at O, and 3% too large at H. In four cells of amorphous InGaZnO₄, semicore potentials raised In's by 10%, Ga's by 9% and Zn's by 4%. No value here is corrected for that. In five defects' cells with the usual potentials, a cutoff of 600 eV or four k-points moved an element's in r²SCAN by under 1% on average. No larger cell was tried, and no second code has repeated a film. Against seven measured couplings of Zn, Ga and O in crystalline oxides and hydroxides, r²SCAN's median miss was 20%, which misses our bar of 15%, LAK's 20% and HSE06's 18%. r²SCAN's were 20 to 26% too small at three Ga, 43% at the one Zn, and up to 17% too large at three O. With semicore potentials, which we tried afterwards, its median miss was 18%. We found none at In or H, or in a film."], "members": [{"member": "cell 1, site 106, In 13 (3 O)", "note": "Its form is shallow in r²SCAN, and may ionise in a larger cell. Its form leaves a lasting rearrangement of the film. Its form is of a sort that in HSE06 is almost never as stable as charge +1, except in Ga-rich films with no In.", "r²SCAN": 384.0, "LAK": 386.0, "HSE06": 414.0}, {"member": "cell 1, site 144, In 1 (3 O)", "note": "Its form leaves a lasting rearrangement of the film. Its form is of a sort that in HSE06 is almost never as stable as charge +1, except in Ga-rich films with no In.", "r²SCAN": 443.0, "LAK": 446.0, "HSE06": 469.0}, {"member": "cell 1, site 74, In 21 (3 O)", "note": "Its form is of a sort that in HSE06 is almost never as stable as charge +1, except in Ga-rich films with no In.", "r²SCAN": 292.0, "LAK": 298.0, "HSE06": 313.0}, {"member": "cell 1, site 85, In 19 (4 O)", "note": "Its form is shallow in r²SCAN, and may ionise in a larger cell. Its form lies over another that a wider search found at its site. Its form is of a sort that in HSE06 is almost never as stable as charge +1, except in Ga-rich films with no In.", "r²SCAN": 114.0, "LAK": 130.0, "HSE06": 125.0}, {"member": "cell 1, site 85, In 23 (4 O)", "note": "Its form is shallow in r²SCAN, and may ionise in a larger cell. Its form lies over another that a wider search found at its site. Its form is of a sort that in HSE06 is almost never as stable as charge +1, except in Ga-rich films with no In.", "r²SCAN": 296.0, "LAK": 307.0, "HSE06": 318.0}, {"member": "cell 2, site 107, In 23 (5 O)", "note": "Its form is shallow in r²SCAN, and may ionise in a larger cell. Its form is of a sort that in HSE06 is almost never as stable as charge +1, except in Ga-rich films with no In.", "r²SCAN": 216.0, "LAK": 223.0, "HSE06": 229.0}, {"member": "cell 2, site 107, In 4 (4 O)", "note": "Its form is shallow in r²SCAN, and may ionise in a larger cell. Its form is of a sort that in HSE06 is almost never as stable as charge +1, except in Ga-rich films with no In.", "r²SCAN": 212.0, "LAK": 228.0, "HSE06": 238.0}, {"member": "cell 2, site 152, In 16 (5 O)", "note": "Its form is shallow in r²SCAN, and may ionise in a larger cell. Its form leaves a lasting rearrangement of the film. Its form is of a sort that in HSE06 is almost never as stable as charge +1, except in Ga-rich films with no In.", "r²SCAN": 207.0, "LAK": 217.0, "HSE06": 220.0}, {"member": "cell 2, site 152, In 28 (5 O)", "note": "Its form is shallow in r²SCAN, and may ionise in a larger cell. Its form leaves a lasting rearrangement of the film. Its form is of a sort that in HSE06 is almost never as stable as charge +1, except in Ga-rich films with no In.", "r²SCAN": 168.0, "LAK": 183.0, "HSE06": 184.0}, {"member": "cell 2, site 155, In 23 (4 O)", "note": "Its form leaves a lasting rearrangement of the film. Its form lies over another that a wider search found at its site. Its form is of a sort that in HSE06 is almost never as stable as charge +1, except in Ga-rich films with no In.", "r²SCAN": 519.0, "LAK": 519.0, "HSE06": 541.0}, {"member": "cell 2, site 155, In 4 (4 O)", "note": "Its form leaves a lasting rearrangement of the film. Its form lies over another that a wider search found at its site. Its form is of a sort that in HSE06 is almost never as stable as charge +1, except in Ga-rich films with no In.", "r²SCAN": 146.0, "LAK": 161.0, "HSE06": 160.0}, {"member": "cell 2, site 84, In 23 (4 O)", "note": "Its form is shallow in r²SCAN, and may ionise in a larger cell. Its form is of a sort that in HSE06 is almost never as stable as charge +1, except in Ga-rich films with no In.", "r²SCAN": 284.0, "LAK": 298.0, "HSE06": 308.0}, {"member": "cell 2, site 84, In 4 (4 O)", "note": "Its form is shallow in r²SCAN, and may ionise in a larger cell. Its form is of a sort that in HSE06 is almost never as stable as charge +1, except in Ga-rich films with no In.", "r²SCAN": 207.0, "LAK": 222.0, "HSE06": 233.0}, {"member": "cell 3, site 115, In 13 (4 O)", "note": "Its form is shallow in r²SCAN, and may ionise in a larger cell. Its form is of a sort that in HSE06 is almost never as stable as charge +1, except in Ga-rich films with no In.", "r²SCAN": 151.0, "LAK": 157.0, "HSE06": 162.0}, {"member": "cell 3, site 140, In 14 (4 O)", "note": "Its form is shallow in r²SCAN, and may ionise in a larger cell. Its form is of a sort that in HSE06 is almost never as stable as charge +1, except in Ga-rich films with no In.", "r²SCAN": 165.0, "LAK": 179.0, "HSE06": 182.0}, {"member": "cell 3, site 146, In 13 (4 O)", "note": "Its form is shallow in r²SCAN, and may ionise in a larger cell. Its form leaves a lasting rearrangement of the film. Its form is of a sort that in HSE06 is almost never as stable as charge +1, except in Ga-rich films with no In. Its form relaxes to another structure in HSE06.", "r²SCAN": 266.0, "LAK": 280.0, "HSE06": 291.0}, {"member": "cell 3, site 80, In 24 (5 O)", "note": "Its form is shallow in r²SCAN, and may ionise in a larger cell. Its form leaves a lasting rearrangement of the film. Its form is of a sort that in HSE06 is almost never as stable as charge +1, except in Ga-rich films with no In.", "r²SCAN": 380.0, "LAK": 394.0, "HSE06": 408.0}, {"member": "cell 4, site 132, In 30 (3 O)", "note": "Its form leaves a lasting rearrangement of the film. Its form is of a sort that in HSE06 is almost never as stable as charge +1, except in Ga-rich films with no In. Its form relaxes to another structure in HSE06.", "r²SCAN": 314.0, "LAK": 325.0, "HSE06": 338.0}, {"member": "cell 4, site 132, In 33 (4 O)", "note": "Its form leaves a lasting rearrangement of the film. Its form is of a sort that in HSE06 is almost never as stable as charge +1, except in Ga-rich films with no In. Its form relaxes to another structure in HSE06.", "r²SCAN": 209.0, "LAK": 215.0, "HSE06": 222.0}, {"member": "cell 4, site 151, In 11 (4 O)", "note": "Its form is shallow in r²SCAN, and may ionise in a larger cell. Its form is of a sort that in HSE06 is almost never as stable as charge +1, except in Ga-rich films with no In. Its form relaxes to another structure in HSE06.", "r²SCAN": 256.0, "LAK": 264.0, "HSE06": 271.0}, {"member": "cell 4, site 151, In 33 (4 O)", "note": "Its form is shallow in r²SCAN, and may ionise in a larger cell. Its form is of a sort that in HSE06 is almost never as stable as charge +1, except in Ga-rich films with no In. Its form relaxes to another structure in HSE06.", "r²SCAN": 222.0, "LAK": 231.0, "HSE06": 240.0}, {"member": "cell 4, site 159, In 1 (3 O)", "note": "Its form leaves a lasting rearrangement of the film. Its form is of a sort that in HSE06 is almost never as stable as charge +1, except in Ga-rich films with no In. Its form relaxes to another structure in HSE06.", "r²SCAN": 386.0, "LAK": 389.0, "HSE06": 406.0}, {"member": "cell 4, site 79, In 1 (3 O)", "note": "Its form is shallow in r²SCAN, and may ionise in a larger cell. Its form leaves a lasting rearrangement of the film. Its form is of a sort that in HSE06 is almost never as stable as charge +1, except in Ga-rich films with no In.", "r²SCAN": 225.0, "LAK": 240.0, "HSE06": 250.0}, {"member": "cell 5, site 146, In 9 (5 O)", "note": "Its form is shallow in r²SCAN, and may ionise in a larger cell. Its form is of a sort that in HSE06 is almost never as stable as charge +1, except in Ga-rich films with no In.", "r²SCAN": 193.0, "LAK": 211.0, "HSE06": 223.0}, {"member": "cell 5, site 170, In 27 (5 O)", "note": "Its form is shallow in r²SCAN, and may ionise in a larger cell. Its form lies over another that a wider search found at its site. Its form is of a sort that in HSE06 is almost never as stable as charge +1, except in Ga-rich films with no In.", "r²SCAN": 240.0, "LAK": 251.0, "HSE06": 261.0}, {"member": "cell 5, site 77, In 13 (5 O)", "note": "Its form is shallow in r²SCAN, and may ionise in a larger cell. Its form leaves a lasting rearrangement of the film. Its form is of a sort that in HSE06 is almost never as stable as charge +1, except in Ga-rich films with no In.", "r²SCAN": 260.0, "LAK": 258.0, "HSE06": 273.0}, {"member": "cell 5, site 77, In 26 (4 O)", "note": "Its form is shallow in r²SCAN, and may ionise in a larger cell. Its form leaves a lasting rearrangement of the film. Its form is of a sort that in HSE06 is almost never as stable as charge +1, except in Ga-rich films with no In.", "r²SCAN": 132.0, "LAK": 138.0, "HSE06": 142.0}, {"member": "cell 6, site 108, In 35 (3 O)", "note": "Its form leaves a lasting rearrangement of the film. Its form is of a sort that in HSE06 is almost never as stable as charge +1, except in Ga-rich films with no In.", "r²SCAN": 317.0, "LAK": 320.0, "HSE06": 333.0}, {"member": "cell 6, site 131, In 10 (4 O)", "note": "Its form leaves a lasting rearrangement of the film. Its form is of a sort that in HSE06 is almost never as stable as charge +1, except in Ga-rich films with no In.", "r²SCAN": 244.0, "LAK": 238.0, "HSE06": 254.0}, {"member": "cell 6, site 131, In 32 (3 O)", "note": "Its form leaves a lasting rearrangement of the film. Its form is of a sort that in HSE06 is almost never as stable as charge +1, except in Ga-rich films with no In.", "r²SCAN": 275.0, "LAK": 291.0, "HSE06": 294.0}, {"member": "cell 6, site 140, In 35 (4 O)", "note": "Its form is shallow in r²SCAN, and may ionise in a larger cell. Its form is of a sort that in HSE06 is almost never as stable as charge +1, except in Ga-rich films with no In.", "r²SCAN": 264.0, "LAK": 275.0, "HSE06": 282.0}, {"member": "cell 6, site 99, In 17 (4 O)", "note": "Its form is shallow in r²SCAN, and may ionise in a larger cell. Its form is of a sort that in HSE06 is almost never as stable as charge +1, except in Ga-rich films with no In.", "r²SCAN": 361.0, "LAK": 375.0, "HSE06": 387.0}, {"member": "cell 6, site 99, In 33 (4 O)", "note": "Its form is shallow in r²SCAN, and may ionise in a larger cell. Its form is of a sort that in HSE06 is almost never as stable as charge +1, except in Ga-rich films with no In.", "r²SCAN": 207.0, "LAK": 212.0, "HSE06": 221.0}, {"member": "cell 7, site 111, In 3 (4 O)", "note": "Its form is of a sort that in HSE06 is almost never as stable as charge +1, except in Ga-rich films with no In.", "r²SCAN": 413.0, "LAK": 425.0, "HSE06": 436.0}, {"member": "cell 7, site 149, In 19 (3 O)", "note": "Its form is shallow in r²SCAN, and may ionise in a larger cell. Its form lies over another that a wider search found at its site. Its form is of a sort that in HSE06 is almost never as stable as charge +1, except in Ga-rich films with no In.", "r²SCAN": 296.0, "LAK": 298.0, "HSE06": 312.0}, {"member": "cell 7, site 149, from a search of the whole cell, In 18 (5 O)", "note": "Its form leaves a lasting rearrangement of the film. Its form is of a sort that in HSE06 is almost never as stable as charge +1, except in Ga-rich films with no In.", "r²SCAN": 261.0, "LAK": 267.0, "HSE06": 279.0}, {"member": "cell 7, site 149, from a search of the whole cell, In 19 (4 O)", "note": "Its form leaves a lasting rearrangement of the film. Its form is of a sort that in HSE06 is almost never as stable as charge +1, except in Ga-rich films with no In.", "r²SCAN": 246.0, "LAK": 261.0, "HSE06": 263.0}, {"member": "cell 7, site 160, In 19 (4 O)", "note": "Its form leaves a lasting rearrangement of the film. Its form is of a sort that in HSE06 is almost never as stable as charge +1, except in Ga-rich films with no In. Its form relaxes to another structure in HSE06.", "r²SCAN": 404.0, "LAK": 411.0, "HSE06": 430.0}, {"member": "cell 7, site 90, In 19 (4 O)", "note": "Its form leaves a lasting rearrangement of the film. Its form is of a sort that in HSE06 is almost never as stable as charge +1, except in Ga-rich films with no In.", "r²SCAN": 366.0, "LAK": 379.0, "HSE06": 391.0}, {"member": "cell 8, site 120, In 20 (4 O)", "note": "Its form is shallow in r²SCAN, and may ionise in a larger cell. Its form is of a sort that in HSE06 is almost never as stable as charge +1, except in Ga-rich films with no In.", "r²SCAN": 253.0, "LAK": 278.0, "HSE06": 282.0}, {"member": "cell 8, site 120, In 23 (5 O)", "note": "Its form is shallow in r²SCAN, and may ionise in a larger cell. Its form is of a sort that in HSE06 is almost never as stable as charge +1, except in Ga-rich films with no In.", "r²SCAN": 199.0, "LAK": 203.0, "HSE06": 211.0}, {"member": "cell 8, site 126, In 7 (3 O)", "note": "Its form leaves a lasting rearrangement of the film. Its form is of a sort that in HSE06 is almost never as stable as charge +1, except in Ga-rich films with no In.", "r²SCAN": 355.0, "LAK": 375.0, "HSE06": 378.0}, {"member": "cell 8, site 147, In 18 (5 O)", "note": "Its form is shallow in r²SCAN, and may ionise in a larger cell. Its form leaves a lasting rearrangement of the film. Its form is of a sort that in HSE06 is almost never as stable as charge +1, except in Ga-rich films with no In.", "r²SCAN": 175.0, "LAK": 183.0, "HSE06": 190.0}, {"member": "cell 8, site 147, In 28 (5 O)", "note": "Its form is shallow in r²SCAN, and may ionise in a larger cell. Its form leaves a lasting rearrangement of the film. Its form is of a sort that in HSE06 is almost never as stable as charge +1, except in Ga-rich films with no In.", "r²SCAN": 306.0, "LAK": 324.0, "HSE06": 331.0}, {"member": "cell 8, site 152, In 15 (4 O)", "note": "Its form is shallow in r²SCAN, and may ionise in a larger cell. Its form lies over another that a wider search found at its site. Its form is of a sort that in HSE06 is almost never as stable as charge +1, except in Ga-rich films with no In.", "r²SCAN": 123.0, "LAK": 140.0, "HSE06": 140.0}], "agreement": {"margin": 2.0, "all methods": {"on_each_member's_sign": {"agree": 45, "disagree": 0}, "on_each_pair's_order": {"agree": 949, "disagree": 17, "too_close_to_tell": 24}}, "LAK against r²SCAN": {"on_each_member's_sign": {"agree": 45, "disagree": 0}, "on_each_pair's_order": {"agree": 954, "disagree": 14, "too_close_to_tell": 22}, "mean_difference": 10.1, "mean_absolute_difference_as_percent_of_the_mean_size": 3.9, "mean_absolute_difference_in_changes_between_members_as_percent_of_their_mean_size": 7.0}, "HSE06 against r²SCAN": {"on_each_member's_sign": {"agree": 45, "disagree": 0}, "on_each_pair's_order": {"agree": 958, "disagree": 9, "too_close_to_tell": 23}, "mean_difference": 19.6, "mean_absolute_difference_as_percent_of_the_mean_size": 7.4, "mean_absolute_difference_in_changes_between_members_as_percent_of_their_mean_size": 6.6}}}, {"quantity": "the size of ¹¹⁵In's C_Q at the most changed metal within 4 Å at charge +1, in MHz", "methods_and_checks": ["Plane-wave PAW DFT in VASP 6.6.1, with the potentials In_d, Ga_d_GW, Zn, O and H, at 450 eV, in a periodic amorphous cell of about 72 metal atoms, made self-consistent at the one k-point (¼, ¼, ¼). Each run begins with a rough one in PBEsol, which in a charged cell gives a BRMIX warning, as it starts from neutral atoms. Every run is a single point at a structure that r²SCAN relaxed in our DFT code, in a cell that a learned potential had quenched. A defect's structure is a minimum from a search about one site. It needn't be the lowest there, nor its charge the stable one. The cell has one defect for about 100 O, and a uniform background cancels any charge. Its O are matched to the perfect film's by the least movement, which also names any vacant site, and a distance from the defect is from the nearest of that site and its H. r²SCAN and LAK are meta-GGAs, and HSE06 is a screened hybrid. A quadrupole coupling, as NMR sees it, is C_Q = eQV_zz/h, where V_zz is the largest principal value in size of the electric field gradient at the nucleus, with the atoms at rest and no spin. η is that tensor's asymmetry, from 0 to 1, and near 1 the sign of C_Q means little. Q is 2.85783 for ²H, −25.58 for ¹⁷O, 772 for ¹¹⁵In, 107 for ⁷¹Ga and 122 for ⁶⁷Zn, in mb (Pyykkö, Mol. Phys. 116, 1328, 2018), the last good to 8%. The cores are frozen, so their polarisation is left out. The atoms described are any H, any hydroxyl's O, the nearest metal to any H on metal and, where electrons are trapped, the nearby metal or pair of metals whose spheres gain most s electrons in r²SCAN. Beside an H, those must also match the metals that hold the electrons in our DFT code. If that leaves no O or no metal, the most changed one is added, which is that within 4 Å whose 1s level the defect moves most, up or down. In, Ga and Zn count as bonded to O within 2.65, 2.35 and 2.5 Å, and to H within 2.45, 2.2 and 2.25, and H to O within 1.3. Against PySCF's r²SCAN with all electrons in 11 small molecules, the gradients at In, Ga and Zn were on average 10 to 12% too small with the usual potentials, and 2 to 4% with semicore ones, which free the next s and p shells. With either they were about 4% too small at O, and 3% too large at H. In four cells of amorphous InGaZnO₄, semicore potentials raised In's by 10%, Ga's by 9% and Zn's by 4%. No value here is corrected for that. In five defects' cells with the usual potentials, a cutoff of 600 eV or four k-points moved an element's in r²SCAN by under 1% on average. No larger cell was tried, and no second code has repeated a film. Against seven measured couplings of Zn, Ga and O in crystalline oxides and hydroxides, r²SCAN's median miss was 20%, which misses our bar of 15%, LAK's 20% and HSE06's 18%. r²SCAN's were 20 to 26% too small at three Ga, 43% at the one Zn, and up to 17% too large at three O. With semicore potentials, which we tried afterwards, its median miss was 18%. We found none at In or H, or in a film."], "members": [{"member": "cell 1, site 106, In 23 (6 O)", "r²SCAN": 327.0, "LAK": 324.0, "HSE06": 347.0}, {"member": "cell 1, site 74, In 12 (6 O)", "r²SCAN": 164.0, "LAK": 163.0, "HSE06": 173.0}, {"member": "cell 1, site 85, In 22 (5 O)", "r²SCAN": 303.0, "LAK": 299.0, "HSE06": 318.0}, {"member": "cell 2, site 107, In 5 (6 O)", "r²SCAN": 262.0, "LAK": 260.0, "HSE06": 276.0}, {"member": "cell 2, site 152, In 3 (5 O)", "note": "Its form leaves a lasting rearrangement of the film.", "r²SCAN": 315.0, "LAK": 312.0, "HSE06": 334.0}, {"member": "cell 2, site 155, In 23 (5 O)", "r²SCAN": 291.0, "LAK": 289.0, "HSE06": 310.0}, {"member": "cell 3, site 80, In 7 (6 O)", "r²SCAN": 267.0, "LAK": 264.0, "HSE06": 282.0}, {"member": "cell 4, site 132, In 2 (5 O)", "r²SCAN": 118.0, "LAK": 117.0, "HSE06": 122.0}, {"member": "cell 4, site 151, In 12 (5 O)", "r²SCAN": 365.0, "LAK": 360.0, "HSE06": 384.0}, {"member": "cell 4, site 159, In 17 (5 O)", "r²SCAN": 366.0, "LAK": 361.0, "HSE06": 385.0}, {"member": "cell 5, site 170, In 7 (5 O)", "r²SCAN": 208.0, "LAK": 203.0, "HSE06": 219.0}, {"member": "cell 5, site 77, In 5 (6 O)", "r²SCAN": 290.0, "LAK": 286.0, "HSE06": 304.0}, {"member": "cell 5, site 92, In 30 (5 O)", "r²SCAN": 222.0, "LAK": 221.0, "HSE06": 235.0}, {"member": "cell 6, site 108, In 32 (5 O)", "note": "Its form leaves a lasting rearrangement of the film.", "r²SCAN": 201.0, "LAK": 198.0, "HSE06": 209.0}, {"member": "cell 6, site 131, In 31 (6 O)", "note": "Its form lies over another that a wider search found at its site.", "r²SCAN": 206.0, "LAK": 207.0, "HSE06": 218.0}, {"member": "cell 7, site 149, In 2 (6 O)", "note": "Its form lies over another that a wider search found at its site.", "r²SCAN": 127.0, "LAK": 126.0, "HSE06": 135.0}, {"member": "cell 7, site 149, from a later search, In 2 (5 O)", "note": "Its form leaves a lasting rearrangement of the film.", "r²SCAN": 169.0, "LAK": 168.0, "HSE06": 179.0}, {"member": "cell 7, site 90, In 7 (6 O)", "note": "Its form lies over another that a wider search found at its site.", "r²SCAN": 292.0, "LAK": 292.0, "HSE06": 306.0}, {"member": "cell 8, site 126, In 17 (5 O)", "note": "Its form leaves a lasting rearrangement of the film.", "r²SCAN": 168.0, "LAK": 166.0, "HSE06": 176.0}], "agreement": {"margin": 2.0, "all methods": {"on_each_member's_sign": {"agree": 19, "disagree": 0}, "on_each_pair's_order": {"agree": 165, "disagree": 1, "too_close_to_tell": 5}}, "LAK against r²SCAN": {"on_each_member's_sign": {"agree": 19, "disagree": 0}, "on_each_pair's_order": {"agree": 165, "disagree": 0, "too_close_to_tell": 6}, "mean_difference": -2.37, "mean_absolute_difference_as_percent_of_the_mean_size": 1.0, "mean_absolute_difference_in_changes_between_members_as_percent_of_their_mean_size": 2.2}, "HSE06 against r²SCAN": {"on_each_member's_sign": {"agree": 19, "disagree": 0}, "on_each_pair's_order": {"agree": 165, "disagree": 0, "too_close_to_tell": 6}, "mean_difference": 13.2, "mean_absolute_difference_as_percent_of_the_mean_size": 5.4, "mean_absolute_difference_in_changes_between_members_as_percent_of_their_mean_size": 6.0}}}, {"quantity": "the size of ¹¹⁵In's C_Q at the nearest metal to an H on metal at charge −1, in MHz", "methods_and_checks": ["Plane-wave PAW DFT in VASP 6.6.1, with the potentials In_d, Ga_d_GW, Zn, O and H, at 450 eV, in a periodic amorphous cell of about 72 metal atoms, made self-consistent at the one k-point (¼, ¼, ¼). Each run begins with a rough one in PBEsol, which in a charged cell gives a BRMIX warning, as it starts from neutral atoms. Every run is a single point at a structure that r²SCAN relaxed in our DFT code, in a cell that a learned potential had quenched. A defect's structure is a minimum from a search about one site. It needn't be the lowest there, nor its charge the stable one. The cell has one defect for about 100 O, and a uniform background cancels any charge. Its O are matched to the perfect film's by the least movement, which also names any vacant site, and a distance from the defect is from the nearest of that site and its H. r²SCAN and LAK are meta-GGAs, and HSE06 is a screened hybrid. A quadrupole coupling, as NMR sees it, is C_Q = eQV_zz/h, where V_zz is the largest principal value in size of the electric field gradient at the nucleus, with the atoms at rest and no spin. η is that tensor's asymmetry, from 0 to 1, and near 1 the sign of C_Q means little. Q is 2.85783 for ²H, −25.58 for ¹⁷O, 772 for ¹¹⁵In, 107 for ⁷¹Ga and 122 for ⁶⁷Zn, in mb (Pyykkö, Mol. Phys. 116, 1328, 2018), the last good to 8%. The cores are frozen, so their polarisation is left out. The atoms described are any H, any hydroxyl's O, the nearest metal to any H on metal and, where electrons are trapped, the nearby metal or pair of metals whose spheres gain most s electrons in r²SCAN. Beside an H, those must also match the metals that hold the electrons in our DFT code. If that leaves no O or no metal, the most changed one is added, which is that within 4 Å whose 1s level the defect moves most, up or down. In, Ga and Zn count as bonded to O within 2.65, 2.35 and 2.5 Å, and to H within 2.45, 2.2 and 2.25, and H to O within 1.3. Against PySCF's r²SCAN with all electrons in 11 small molecules, the gradients at In, Ga and Zn were on average 10 to 12% too small with the usual potentials, and 2 to 4% with semicore ones, which free the next s and p shells. With either they were about 4% too small at O, and 3% too large at H. In four cells of amorphous InGaZnO₄, semicore potentials raised In's by 10%, Ga's by 9% and Zn's by 4%. No value here is corrected for that. In five defects' cells with the usual potentials, a cutoff of 600 eV or four k-points moved an element's in r²SCAN by under 1% on average. No larger cell was tried, and no second code has repeated a film. Against seven measured couplings of Zn, Ga and O in crystalline oxides and hydroxides, r²SCAN's median miss was 20%, which misses our bar of 15%, LAK's 20% and HSE06's 18%. r²SCAN's were 20 to 26% too small at three Ga, 43% at the one Zn, and up to 17% too large at three O. With semicore potentials, which we tried afterwards, its median miss was 18%. We found none at In or H, or in a film."], "members": [{"member": "cell 1, site 106, In 7 (3 O and 1 H)", "note": "Its form leaves a lasting rearrangement of the film. Its form is of a sort that usually isn't the lowest at this charge.", "r²SCAN": 198.0, "LAK": 195.0, "HSE06": 207.0}, {"member": "cell 2, site 155, In 34 (5 O and 1 H)", "note": "Its form leaves a lasting rearrangement of the film. Its form is of a sort that usually isn't the lowest at this charge.", "r²SCAN": 398.0, "LAK": 396.0, "HSE06": 416.0}, {"member": "cell 3, site 140, In 21 (5 O and 1 H)", "note": "Its form is of a sort that usually isn't the lowest at this charge.", "r²SCAN": 216.0, "LAK": 215.0, "HSE06": 225.0}, {"member": "cell 3, site 80, In 35 (5 O and 1 H)", "note": "Its form is of a sort that usually isn't the lowest at this charge.", "r²SCAN": 245.0, "LAK": 242.0, "HSE06": 256.0}, {"member": "cell 5, site 146, In 14 (5 O and 1 H)", "note": "Its form is of a sort that usually isn't the lowest at this charge.", "r²SCAN": 150.0, "LAK": 149.0, "HSE06": 154.0}, {"member": "cell 5, site 77, In 26 (4 O and 1 H)", "note": "Its form is of a sort that usually isn't the lowest at this charge.", "r²SCAN": 198.0, "LAK": 196.0, "HSE06": 209.0}, {"member": "cell 5, site 92, In 9 (5 O and 1 H)", "note": "Its form is of a sort that usually isn't the lowest at this charge.", "r²SCAN": 218.0, "LAK": 219.0, "HSE06": 226.0}, {"member": "cell 6, site 99, In 8 (5 O and 1 H)", "note": "Its form is of a sort that usually isn't the lowest at this charge.", "r²SCAN": 213.0, "LAK": 209.0, "HSE06": 222.0}, {"member": "cell 7, site 111, In 3 (5 O and 1 H)", "note": "Its form is of a sort that usually isn't the lowest at this charge.", "r²SCAN": 243.0, "LAK": 247.0, "HSE06": 257.0}, {"member": "cell 7, site 149, In 32 (4 O and 1 H)", "note": "Its form is of a sort that usually isn't the lowest at this charge.", "r²SCAN": 337.0, "LAK": 333.0, "HSE06": 357.0}, {"member": "cell 7, site 90, In 30 (4 O and 1 H)", "note": "Its form leaves a lasting rearrangement of the film. Its form is of a sort that usually isn't the lowest at this charge.", "r²SCAN": 233.0, "LAK": 230.0, "HSE06": 244.0}, {"member": "cell 8, site 120, In 16 (5 O and 1 H)", "note": "Its form leaves a lasting rearrangement of the film. Its form is of a sort that usually isn't the lowest at this charge. Its form relaxes to another structure in HSE06.", "r²SCAN": 122.0, "LAK": 124.0, "HSE06": 127.0}, {"member": "cell 8, site 147, In 1 (5 O and 1 H)", "note": "Its form is of a sort that usually isn't the lowest at this charge.", "r²SCAN": 390.0, "LAK": 389.0, "HSE06": 407.0}, {"member": "cell 8, site 152, In 20 (5 O and 1 H)", "note": "Its form is of a sort that usually isn't the lowest at this charge.", "r²SCAN": 182.0, "LAK": 181.0, "HSE06": 188.0}], "agreement": {"margin": 2.0, "all methods": {"on_each_member's_sign": {"agree": 14, "disagree": 0}, "on_each_pair's_order": {"agree": 88, "disagree": 0, "too_close_to_tell": 3}}, "LAK against r²SCAN": {"on_each_member's_sign": {"agree": 14, "disagree": 0}, "on_each_pair's_order": {"agree": 88, "disagree": 0, "too_close_to_tell": 3}, "mean_difference": -1.29, "mean_absolute_difference_as_percent_of_the_mean_size": 1.0, "mean_absolute_difference_in_changes_between_members_as_percent_of_their_mean_size": 2.8}, "HSE06 against r²SCAN": {"on_each_member's_sign": {"agree": 14, "disagree": 0}, "on_each_pair's_order": {"agree": 88, "disagree": 0, "too_close_to_tell": 3}, "mean_difference": 10.9, "mean_absolute_difference_as_percent_of_the_mean_size": 4.5, "mean_absolute_difference_in_changes_between_members_as_percent_of_their_mean_size": 6.2}}}, {"quantity": "the size of ¹⁷O's C_Q at the most changed O within 4 Å at charge −1, in MHz", "methods_and_checks": ["Plane-wave PAW DFT in VASP 6.6.1, with the potentials In_d, Ga_d_GW, Zn, O and H, at 450 eV, in a periodic amorphous cell of about 72 metal atoms, made self-consistent at the one k-point (¼, ¼, ¼). Each run begins with a rough one in PBEsol, which in a charged cell gives a BRMIX warning, as it starts from neutral atoms. Every run is a single point at a structure that r²SCAN relaxed in our DFT code, in a cell that a learned potential had quenched. A defect's structure is a minimum from a search about one site. It needn't be the lowest there, nor its charge the stable one. The cell has one defect for about 100 O, and a uniform background cancels any charge. Its O are matched to the perfect film's by the least movement, which also names any vacant site, and a distance from the defect is from the nearest of that site and its H. r²SCAN and LAK are meta-GGAs, and HSE06 is a screened hybrid. A quadrupole coupling, as NMR sees it, is C_Q = eQV_zz/h, where V_zz is the largest principal value in size of the electric field gradient at the nucleus, with the atoms at rest and no spin. η is that tensor's asymmetry, from 0 to 1, and near 1 the sign of C_Q means little. Q is 2.85783 for ²H, −25.58 for ¹⁷O, 772 for ¹¹⁵In, 107 for ⁷¹Ga and 122 for ⁶⁷Zn, in mb (Pyykkö, Mol. Phys. 116, 1328, 2018), the last good to 8%. The cores are frozen, so their polarisation is left out. The atoms described are any H, any hydroxyl's O, the nearest metal to any H on metal and, where electrons are trapped, the nearby metal or pair of metals whose spheres gain most s electrons in r²SCAN. Beside an H, those must also match the metals that hold the electrons in our DFT code. If that leaves no O or no metal, the most changed one is added, which is that within 4 Å whose 1s level the defect moves most, up or down. In, Ga and Zn count as bonded to O within 2.65, 2.35 and 2.5 Å, and to H within 2.45, 2.2 and 2.25, and H to O within 1.3. Against PySCF's r²SCAN with all electrons in 11 small molecules, the gradients at In, Ga and Zn were on average 10 to 12% too small with the usual potentials, and 2 to 4% with semicore ones, which free the next s and p shells. With either they were about 4% too small at O, and 3% too large at H. In four cells of amorphous InGaZnO₄, semicore potentials raised In's by 10%, Ga's by 9% and Zn's by 4%. No value here is corrected for that. In five defects' cells with the usual potentials, a cutoff of 600 eV or four k-points moved an element's in r²SCAN by under 1% on average. No larger cell was tried, and no second code has repeated a film. Against seven measured couplings of Zn, Ga and O in crystalline oxides and hydroxides, r²SCAN's median miss was 20%, which misses our bar of 15%, LAK's 20% and HSE06's 18%. r²SCAN's were 20 to 26% too small at three Ga, 43% at the one Zn, and up to 17% too large at three O. With semicore potentials, which we tried afterwards, its median miss was 18%. We found none at In or H, or in a film."], "members": [{"member": "cell 1, site 106, O 104 (In2Zn)", "note": "Its form leaves a lasting rearrangement of the film. Its form is of a sort that usually isn't the lowest at this charge.", "r²SCAN": 2.78, "LAK": 2.51, "HSE06": 3.03}, {"member": "cell 1, site 144, O 84 (In2GaZn)", "note": "Its form is of a sort that usually isn't the lowest at this charge.", "r²SCAN": 1.35, "LAK": 1.31, "HSE06": 1.39}, {"member": "cell 1, site 74, O 161 (In2GaZn)", "note": "Its form is of a sort that usually isn't the lowest at this charge.", "r²SCAN": 1.83, "LAK": 1.65, "HSE06": 2.0}, {"member": "cell 1, site 85, O 92 (In2Ga)", "note": "Its form is of a sort that usually isn't the lowest at this charge.", "r²SCAN": 4.94, "LAK": 4.58, "HSE06": 5.2}, {"member": "cell 2, site 107, O 117 (InGaZn)", "note": "Its form leaves a lasting rearrangement of the film. Its form is of a sort that usually isn't the lowest at this charge.", "r²SCAN": 4.63, "LAK": 4.27, "HSE06": 4.85}, {"member": "cell 2, site 152, O 124 (In2Zn)", "note": "Its form leaves a lasting rearrangement of the film. Its form is of a sort that usually isn't the lowest at this charge.", "r²SCAN": 5.25, "LAK": 4.9, "HSE06": 5.47}, {"member": "cell 2, site 155, O 125 (In2Ga)", "note": "Its form leaves a lasting rearrangement of the film. Its form is of a sort that usually isn't the lowest at this charge.", "r²SCAN": 4.48, "LAK": 4.22, "HSE06": 4.67}, {"member": "cell 2, site 84, O 93 (GaZn2)", "note": "Its form is of a sort that usually isn't the lowest at this charge.", "r²SCAN": 5.53, "LAK": 5.21, "HSE06": 5.65}, {"member": "cell 3, site 115, O 104 (In2Ga2)", "note": "Its form is of a sort that usually isn't the lowest at this charge.", "r²SCAN": 2.33, "LAK": 2.25, "HSE06": 2.37}, {"member": "cell 3, site 140, O 156 (InGaZn2)", "note": "Its form is of a sort that usually isn't the lowest at this charge.", "r²SCAN": 3.36, "LAK": 3.22, "HSE06": 3.51}, {"member": "cell 3, site 146, O 122 (InGaZn)", "note": "Its form leaves a lasting rearrangement of the film. Its form is of a sort that usually isn't the lowest at this charge.", "r²SCAN": 4.26, "LAK": 3.93, "HSE06": 4.44}, {"member": "cell 3, site 80, O 124 (In4)", "note": "Its form is of a sort that usually isn't the lowest at this charge.", "r²SCAN": 1.53, "LAK": 1.45, "HSE06": 1.58}, {"member": "cell 4, site 132, O 135 (In3Zn)", "note": "Its form is of a sort that usually isn't the lowest at this charge.", "r²SCAN": 3.34, "LAK": 3.04, "HSE06": 3.63}, {"member": "cell 4, site 151, O 150 (GaZn3)", "note": "Its form is of a sort that usually isn't the lowest at this charge.", "r²SCAN": 2.4, "LAK": 2.28, "HSE06": 2.55}, {"member": "cell 4, site 159, O 76 (GaZn2)", "note": "Its form leaves a lasting rearrangement of the film. Its form is of a sort that usually isn't the lowest at this charge.", "r²SCAN": 5.56, "LAK": 5.18, "HSE06": 5.76}, {"member": "cell 4, site 79, O 152 (In3Zn)", "note": "Its form is of a sort that usually isn't the lowest at this charge.", "r²SCAN": 3.62, "LAK": 3.39, "HSE06": 3.79}, {"member": "cell 5, site 146, O 143 (In3Ga)", "note": "Its form is of a sort that usually isn't the lowest at this charge.", "r²SCAN": 3.99, "LAK": 3.75, "HSE06": 4.13}, {"member": "cell 5, site 170, O 127 (In2Zn2)", "note": "Its form is of a sort that usually isn't the lowest at this charge.", "r²SCAN": 1.8, "LAK": 1.69, "HSE06": 1.79}, {"member": "cell 5, site 77, O 158 (In2Zn)", "note": "Its form is of a sort that usually isn't the lowest at this charge.", "r²SCAN": 4.74, "LAK": 4.44, "HSE06": 4.97}, {"member": "cell 5, site 92, O 165 (In2Zn2)", "note": "Its form is of a sort that usually isn't the lowest at this charge.", "r²SCAN": 2.2, "LAK": 2.08, "HSE06": 2.26}, {"member": "cell 6, site 108, O 135 (In2Zn2)", "note": "Its form is of a sort that usually isn't the lowest at this charge.", "r²SCAN": 4.64, "LAK": 4.48, "HSE06": 4.68}, {"member": "cell 6, site 131, O 168 (In2GaZn)", "note": "Its form leaves a lasting rearrangement of the film. Its form is of a sort that usually isn't the lowest at this charge.", "r²SCAN": 3.15, "LAK": 3.07, "HSE06": 3.15}, {"member": "cell 6, site 140, O 160 (In2Zn)", "note": "Its form is of a sort that usually isn't the lowest at this charge.", "r²SCAN": 4.77, "LAK": 4.43, "HSE06": 4.99}, {"member": "cell 6, site 99, O 106 (Zn3)", "note": "Its form is of a sort that usually isn't the lowest at this charge.", "r²SCAN": 4.01, "LAK": 3.86, "HSE06": 4.08}, {"member": "cell 7, site 111, O 103 (InGaZn)", "note": "Its form is of a sort that usually isn't the lowest at this charge.", "r²SCAN": 4.23, "LAK": 4.01, "HSE06": 4.34}, {"member": "cell 7, site 149, O 89 (In4)", "note": "Its form is of a sort that usually isn't the lowest at this charge.", "r²SCAN": 3.52, "LAK": 3.23, "HSE06": 3.7}, {"member": "cell 7, site 160, O 169 (InGa2)", "note": "Its form is of a sort that usually isn't the lowest at this charge.", "r²SCAN": 4.66, "LAK": 4.4, "HSE06": 4.82}, {"member": "cell 7, site 90, O 166 (In2Zn)", "note": "Its form leaves a lasting rearrangement of the film. Its form is of a sort that usually isn't the lowest at this charge.", "r²SCAN": 4.72, "LAK": 4.45, "HSE06": 4.94}, {"member": "cell 8, site 120, O 110 (In3Ga)", "note": "Its form leaves a lasting rearrangement of the film. Its form is of a sort that usually isn't the lowest at this charge. Its form relaxes to another structure in HSE06.", "r²SCAN": 4.14, "LAK": 3.91, "HSE06": 4.29}, {"member": "cell 8, site 126, O 135 (InGaZn2)", "note": "Its form is of a sort that usually isn't the lowest at this charge.", "r²SCAN": 2.63, "LAK": 2.49, "HSE06": 2.71}, {"member": "cell 8, site 147, O 106 (InGaZn)", "note": "Its form is of a sort that usually isn't the lowest at this charge.", "r²SCAN": 5.07, "LAK": 4.65, "HSE06": 5.28}, {"member": "cell 8, site 152, O 152 (In2Zn)", "note": "Its form is of a sort that usually isn't the lowest at this charge.", "r²SCAN": 2.97, "LAK": 2.76, "HSE06": 3.1}], "agreement": {"margin": 0.02, "all methods": {"on_each_member's_sign": {"agree": 32, "disagree": 0}, "on_each_pair's_order": {"agree": 477, "disagree": 12, "too_close_to_tell": 7}}, "LAK against r²SCAN": {"on_each_member's_sign": {"agree": 32, "disagree": 0}, "on_each_pair's_order": {"agree": 479, "disagree": 7, "too_close_to_tell": 10}, "mean_difference": -0.229, "mean_absolute_difference_as_percent_of_the_mean_size": 6.2, "mean_absolute_difference_in_changes_between_members_as_percent_of_their_mean_size": 8.5}, "HSE06 against r²SCAN": {"on_each_member's_sign": {"agree": 32, "disagree": 0}, "on_each_pair's_order": {"agree": 488, "disagree": 1, "too_close_to_tell": 7}, "mean_difference": 0.147, "mean_absolute_difference_as_percent_of_the_mean_size": 4.0, "mean_absolute_difference_in_changes_between_members_as_percent_of_their_mean_size": 6.5}}}, {"quantity": "the size of ¹⁷O's C_Q at a hydroxyl's O at charge −1 (with two electrons trapped on metals), in MHz", "methods_and_checks": ["Plane-wave PAW DFT in VASP 6.6.1, with the potentials In_d, Ga_d_GW, Zn, O and H, at 450 eV, in a periodic amorphous cell of about 72 metal atoms, made self-consistent at the one k-point (¼, ¼, ¼). Each run begins with a rough one in PBEsol, which in a charged cell gives a BRMIX warning, as it starts from neutral atoms. Every run is a single point at a structure that r²SCAN relaxed in our DFT code, in a cell that a learned potential had quenched. A defect's structure is a minimum from a search about one site. It needn't be the lowest there, nor its charge the stable one. The cell has one defect for about 100 O, and a uniform background cancels any charge. Its O are matched to the perfect film's by the least movement, which also names any vacant site, and a distance from the defect is from the nearest of that site and its H. r²SCAN and LAK are meta-GGAs, and HSE06 is a screened hybrid. A quadrupole coupling, as NMR sees it, is C_Q = eQV_zz/h, where V_zz is the largest principal value in size of the electric field gradient at the nucleus, with the atoms at rest and no spin. η is that tensor's asymmetry, from 0 to 1, and near 1 the sign of C_Q means little. Q is 2.85783 for ²H, −25.58 for ¹⁷O, 772 for ¹¹⁵In, 107 for ⁷¹Ga and 122 for ⁶⁷Zn, in mb (Pyykkö, Mol. Phys. 116, 1328, 2018), the last good to 8%. The cores are frozen, so their polarisation is left out. The atoms described are any H, any hydroxyl's O, the nearest metal to any H on metal and, where electrons are trapped, the nearby metal or pair of metals whose spheres gain most s electrons in r²SCAN. Beside an H, those must also match the metals that hold the electrons in our DFT code. If that leaves no O or no metal, the most changed one is added, which is that within 4 Å whose 1s level the defect moves most, up or down. In, Ga and Zn count as bonded to O within 2.65, 2.35 and 2.5 Å, and to H within 2.45, 2.2 and 2.25, and H to O within 1.3. Against PySCF's r²SCAN with all electrons in 11 small molecules, the gradients at In, Ga and Zn were on average 10 to 12% too small with the usual potentials, and 2 to 4% with semicore ones, which free the next s and p shells. With either they were about 4% too small at O, and 3% too large at H. In four cells of amorphous InGaZnO₄, semicore potentials raised In's by 10%, Ga's by 9% and Zn's by 4%. No value here is corrected for that. In five defects' cells with the usual potentials, a cutoff of 600 eV or four k-points moved an element's in r²SCAN by under 1% on average. No larger cell was tried, and no second code has repeated a film. Against seven measured couplings of Zn, Ga and O in crystalline oxides and hydroxides, r²SCAN's median miss was 20%, which misses our bar of 15%, LAK's 20% and HSE06's 18%. r²SCAN's were 20 to 26% too small at three Ga, 43% at the one Zn, and up to 17% too large at three O. With semicore potentials, which we tried afterwards, its median miss was 18%. We found none at In or H, or in a film."], "members": [{"member": "cell 1, site 106, O 162 (In3)", "note": "Its form is shallow in r²SCAN, and may ionise in a larger cell. Its form leaves a lasting rearrangement of the film. Its form is of a sort that in HSE06 is almost never as stable as charge +1, except in Ga-rich films with no In.", "r²SCAN": 3.92, "LAK": 4.23, "HSE06": 3.96}, {"member": "cell 1, site 144, O 80 (InGa)", "note": "Its form leaves a lasting rearrangement of the film. Its form is of a sort that in HSE06 is almost never as stable as charge +1, except in Ga-rich films with no In.", "r²SCAN": 5.37, "LAK": 5.23, "HSE06": 5.45}, {"member": "cell 1, site 74, O 167 (In2Zn)", "note": "Its form is of a sort that in HSE06 is almost never as stable as charge +1, except in Ga-rich films with no In.", "r²SCAN": 4.15, "LAK": 4.48, "HSE06": 4.15}, {"member": "cell 1, site 85, O 86 (InZn)", "note": "Its form is shallow in r²SCAN, and may ionise in a larger cell. Its form lies over another that a wider search found at its site. Its form is of a sort that in HSE06 is almost never as stable as charge +1, except in Ga-rich films with no In.", "r²SCAN": 6.38, "LAK": 6.62, "HSE06": 6.49}, {"member": "cell 2, site 107, O 98 (In2Zn)", "note": "Its form is shallow in r²SCAN, and may ionise in a larger cell. Its form is of a sort that in HSE06 is almost never as stable as charge +1, except in Ga-rich films with no In.", "r²SCAN": 6.93, "LAK": 7.27, "HSE06": 6.88}, {"member": "cell 2, site 152, O 124 (InGa2)", "note": "Its form is shallow in r²SCAN, and may ionise in a larger cell. Its form leaves a lasting rearrangement of the film. Its form is of a sort that in HSE06 is almost never as stable as charge +1, except in Ga-rich films with no In.", "r²SCAN": 6.17, "LAK": 6.5, "HSE06": 6.17}, {"member": "cell 2, site 155, O 76 (In3)", "note": "Its form leaves a lasting rearrangement of the film. Its form lies over another that a wider search found at its site. Its form is of a sort that in HSE06 is almost never as stable as charge +1, except in Ga-rich films with no In.", "r²SCAN": 6.23, "LAK": 6.55, "HSE06": 6.18}, {"member": "cell 2, site 84, O 162 (In2)", "note": "Its form is shallow in r²SCAN, and may ionise in a larger cell. Its form is of a sort that in HSE06 is almost never as stable as charge +1, except in Ga-rich films with no In.", "r²SCAN": 7.01, "LAK": 6.95, "HSE06": 7.15}, {"member": "cell 3, site 115, O 115 (In2Zn)", "note": "Its form is shallow in r²SCAN, and may ionise in a larger cell. Its form is of a sort that in HSE06 is almost never as stable as charge +1, except in Ga-rich films with no In.", "r²SCAN": 5.75, "LAK": 6.08, "HSE06": 5.67}, {"member": "cell 3, site 140, O 107 (GaZn2)", "note": "Its form is shallow in r²SCAN, and may ionise in a larger cell. Its form is of a sort that in HSE06 is almost never as stable as charge +1, except in Ga-rich films with no In.", "r²SCAN": 4.32, "LAK": 4.67, "HSE06": 4.39}, {"member": "cell 3, site 146, O 162 (InGa)", "note": "Its form is shallow in r²SCAN, and may ionise in a larger cell. Its form leaves a lasting rearrangement of the film. Its form is of a sort that in HSE06 is almost never as stable as charge +1, except in Ga-rich films with no In. Its form relaxes to another structure in HSE06.", "r²SCAN": 6.57, "LAK": 6.49, "HSE06": 6.75}, {"member": "cell 3, site 80, O 80 (In3)", "note": "Its form is shallow in r²SCAN, and may ionise in a larger cell. Its form leaves a lasting rearrangement of the film. Its form is of a sort that in HSE06 is almost never as stable as charge +1, except in Ga-rich films with no In.", "r²SCAN": 4.21, "LAK": 4.4, "HSE06": 4.3}, {"member": "cell 4, site 132, O 120 (InZn2)", "note": "Its form leaves a lasting rearrangement of the film. Its form is of a sort that in HSE06 is almost never as stable as charge +1, except in Ga-rich films with no In. Its form relaxes to another structure in HSE06.", "r²SCAN": 5.47, "LAK": 5.75, "HSE06": 5.52}, {"member": "cell 4, site 151, O 139 (InGa)", "note": "Its form is shallow in r²SCAN, and may ionise in a larger cell. Its form is of a sort that in HSE06 is almost never as stable as charge +1, except in Ga-rich films with no In. Its form relaxes to another structure in HSE06.", "r²SCAN": 5.34, "LAK": 5.43, "HSE06": 5.43}, {"member": "cell 4, site 159, O 159 (In3)", "note": "Its form leaves a lasting rearrangement of the film. Its form is of a sort that in HSE06 is almost never as stable as charge +1, except in Ga-rich films with no In. Its form relaxes to another structure in HSE06.", "r²SCAN": 5.1, "LAK": 5.34, "HSE06": 5.12}, {"member": "cell 4, site 79, O 96 (InGaZn)", "note": "Its form is shallow in r²SCAN, and may ionise in a larger cell. Its form leaves a lasting rearrangement of the film. Its form is of a sort that in HSE06 is almost never as stable as charge +1, except in Ga-rich films with no In.", "r²SCAN": 5.0, "LAK": 5.38, "HSE06": 5.02}, {"member": "cell 5, site 146, O 165 (InZn2)", "note": "Its form is shallow in r²SCAN, and may ionise in a larger cell. Its form is of a sort that in HSE06 is almost never as stable as charge +1, except in Ga-rich films with no In.", "r²SCAN": 2.08, "LAK": 2.18, "HSE06": 2.08}, {"member": "cell 5, site 170, O 122 (In2Zn)", "note": "Its form is shallow in r²SCAN, and may ionise in a larger cell. Its form lies over another that a wider search found at its site. Its form is of a sort that in HSE06 is almost never as stable as charge +1, except in Ga-rich films with no In.", "r²SCAN": 5.55, "LAK": 5.82, "HSE06": 5.66}, {"member": "cell 5, site 77, O 125 (InGaZn)", "note": "Its form is shallow in r²SCAN, and may ionise in a larger cell. Its form leaves a lasting rearrangement of the film. Its form is of a sort that in HSE06 is almost never as stable as charge +1, except in Ga-rich films with no In.", "r²SCAN": 6.18, "LAK": 6.48, "HSE06": 6.1}, {"member": "cell 5, site 92, O 119 (In2Ga)", "note": "Its form is of a sort that in HSE06 is almost never as stable as charge +1, except in Ga-rich films with no In.", "r²SCAN": 3.18, "LAK": 3.24, "HSE06": 3.15}, {"member": "cell 6, site 108, O 111 (Zn2)", "note": "Its form leaves a lasting rearrangement of the film. Its form is of a sort that in HSE06 is almost never as stable as charge +1, except in Ga-rich films with no In.", "r²SCAN": 5.87, "LAK": 6.09, "HSE06": 5.98}, {"member": "cell 6, site 131, O 79 (InGa)", "note": "Its form leaves a lasting rearrangement of the film. Its form is of a sort that in HSE06 is almost never as stable as charge +1, except in Ga-rich films with no In.", "r²SCAN": 4.57, "LAK": 4.86, "HSE06": 4.6}, {"member": "cell 6, site 140, O 111 (InZn2)", "note": "Its form is shallow in r²SCAN, and may ionise in a larger cell. Its form is of a sort that in HSE06 is almost never as stable as charge +1, except in Ga-rich films with no In.", "r²SCAN": 5.97, "LAK": 6.35, "HSE06": 6.09}, {"member": "cell 6, site 99, O 83 (In2Zn)", "note": "Its form is shallow in r²SCAN, and may ionise in a larger cell. Its form is of a sort that in HSE06 is almost never as stable as charge +1, except in Ga-rich films with no In.", "r²SCAN": 5.6, "LAK": 5.95, "HSE06": 5.6}, {"member": "cell 7, site 111, O 112 (InZn2)", "note": "Its form is of a sort that in HSE06 is almost never as stable as charge +1, except in Ga-rich films with no In.", "r²SCAN": 4.6, "LAK": 4.95, "HSE06": 4.63}, {"member": "cell 7, site 149, O 82 (In3)", "note": "Its form is shallow in r²SCAN, and may ionise in a larger cell. Its form lies over another that a wider search found at its site. Its form is of a sort that in HSE06 is almost never as stable as charge +1, except in Ga-rich films with no In.", "r²SCAN": 5.17, "LAK": 5.62, "HSE06": 5.15}, {"member": "cell 7, site 149, from a search of the whole cell, O 78 (In2Zn)", "note": "Its form leaves a lasting rearrangement of the film. Its form is of a sort that in HSE06 is almost never as stable as charge +1, except in Ga-rich films with no In.", "r²SCAN": 5.38, "LAK": 5.59, "HSE06": 5.44}, {"member": "cell 7, site 160, O 141 (InGaZn)", "note": "Its form leaves a lasting rearrangement of the film. Its form is of a sort that in HSE06 is almost never as stable as charge +1, except in Ga-rich films with no In. Its form relaxes to another structure in HSE06.", "r²SCAN": 5.98, "LAK": 6.24, "HSE06": 5.99}, {"member": "cell 7, site 90, O 157 (In3)", "note": "Its form leaves a lasting rearrangement of the film. Its form is of a sort that in HSE06 is almost never as stable as charge +1, except in Ga-rich films with no In.", "r²SCAN": 5.64, "LAK": 6.01, "HSE06": 5.59}, {"member": "cell 8, site 120, O 92 (InZn)", "note": "Its form is shallow in r²SCAN, and may ionise in a larger cell. Its form is of a sort that in HSE06 is almost never as stable as charge +1, except in Ga-rich films with no In.", "r²SCAN": 6.2, "LAK": 6.41, "HSE06": 6.47}, {"member": "cell 8, site 126, O 112 (GaZn)", "note": "Its form leaves a lasting rearrangement of the film. Its form is of a sort that in HSE06 is almost never as stable as charge +1, except in Ga-rich films with no In.", "r²SCAN": 5.39, "LAK": 5.72, "HSE06": 5.4}, {"member": "cell 8, site 147, O 169 (In2Ga)", "note": "Its form is shallow in r²SCAN, and may ionise in a larger cell. Its form leaves a lasting rearrangement of the film. Its form is of a sort that in HSE06 is almost never as stable as charge +1, except in Ga-rich films with no In.", "r²SCAN": 5.06, "LAK": 5.3, "HSE06": 5.07}, {"member": "cell 8, site 152, O 117 (InGaZn)", "note": "Its form is shallow in r²SCAN, and may ionise in a larger cell. Its form lies over another that a wider search found at its site. Its form is of a sort that in HSE06 is almost never as stable as charge +1, except in Ga-rich films with no In.", "r²SCAN": 5.46, "LAK": 5.82, "HSE06": 5.41}], "agreement": {"margin": 0.02, "all methods": {"on_each_member's_sign": {"agree": 33, "disagree": 0}, "on_each_pair's_order": {"agree": 488, "disagree": 24, "too_close_to_tell": 16}}, "LAK against r²SCAN": {"on_each_member's_sign": {"agree": 33, "disagree": 0}, "on_each_pair's_order": {"agree": 503, "disagree": 14, "too_close_to_tell": 11}, "mean_difference": 0.248, "mean_absolute_difference_as_percent_of_the_mean_size": 5.0, "mean_absolute_difference_in_changes_between_members_as_percent_of_their_mean_size": 12.9}, "HSE06 against r²SCAN": {"on_each_member's_sign": {"agree": 33, "disagree": 0}, "on_each_pair's_order": {"agree": 505, "disagree": 6, "too_close_to_tell": 17}, "mean_difference": 0.0376, "mean_absolute_difference_as_percent_of_the_mean_size": 1.2, "mean_absolute_difference_in_changes_between_members_as_percent_of_their_mean_size": 7.6}}}, {"quantity": "the size of ¹⁷O's C_Q at a hydroxyl's O at charge +1, in MHz", "methods_and_checks": ["Plane-wave PAW DFT in VASP 6.6.1, with the potentials In_d, Ga_d_GW, Zn, O and H, at 450 eV, in a periodic amorphous cell of about 72 metal atoms, made self-consistent at the one k-point (¼, ¼, ¼). Each run begins with a rough one in PBEsol, which in a charged cell gives a BRMIX warning, as it starts from neutral atoms. Every run is a single point at a structure that r²SCAN relaxed in our DFT code, in a cell that a learned potential had quenched. A defect's structure is a minimum from a search about one site. It needn't be the lowest there, nor its charge the stable one. The cell has one defect for about 100 O, and a uniform background cancels any charge. Its O are matched to the perfect film's by the least movement, which also names any vacant site, and a distance from the defect is from the nearest of that site and its H. r²SCAN and LAK are meta-GGAs, and HSE06 is a screened hybrid. A quadrupole coupling, as NMR sees it, is C_Q = eQV_zz/h, where V_zz is the largest principal value in size of the electric field gradient at the nucleus, with the atoms at rest and no spin. η is that tensor's asymmetry, from 0 to 1, and near 1 the sign of C_Q means little. Q is 2.85783 for ²H, −25.58 for ¹⁷O, 772 for ¹¹⁵In, 107 for ⁷¹Ga and 122 for ⁶⁷Zn, in mb (Pyykkö, Mol. Phys. 116, 1328, 2018), the last good to 8%. The cores are frozen, so their polarisation is left out. The atoms described are any H, any hydroxyl's O, the nearest metal to any H on metal and, where electrons are trapped, the nearby metal or pair of metals whose spheres gain most s electrons in r²SCAN. Beside an H, those must also match the metals that hold the electrons in our DFT code. If that leaves no O or no metal, the most changed one is added, which is that within 4 Å whose 1s level the defect moves most, up or down. In, Ga and Zn count as bonded to O within 2.65, 2.35 and 2.5 Å, and to H within 2.45, 2.2 and 2.25, and H to O within 1.3. Against PySCF's r²SCAN with all electrons in 11 small molecules, the gradients at In, Ga and Zn were on average 10 to 12% too small with the usual potentials, and 2 to 4% with semicore ones, which free the next s and p shells. With either they were about 4% too small at O, and 3% too large at H. In four cells of amorphous InGaZnO₄, semicore potentials raised In's by 10%, Ga's by 9% and Zn's by 4%. No value here is corrected for that. In five defects' cells with the usual potentials, a cutoff of 600 eV or four k-points moved an element's in r²SCAN by under 1% on average. No larger cell was tried, and no second code has repeated a film. Against seven measured couplings of Zn, Ga and O in crystalline oxides and hydroxides, r²SCAN's median miss was 20%, which misses our bar of 15%, LAK's 20% and HSE06's 18%. r²SCAN's were 20 to 26% too small at three Ga, 43% at the one Zn, and up to 17% too large at three O. With semicore potentials, which we tried afterwards, its median miss was 18%. We found none at In or H, or in a film."], "members": [{"member": "cell 1, site 106, O 162 (In3)", "r²SCAN": 6.21, "LAK": 6.51, "HSE06": 6.17}, {"member": "cell 1, site 144, O 123 (In2)", "r²SCAN": 5.47, "LAK": 5.73, "HSE06": 5.51}, {"member": "cell 1, site 74, O 117 (In2Ga)", "r²SCAN": 5.47, "LAK": 5.69, "HSE06": 5.49}, {"member": "cell 1, site 85, O 72 (In3)", "r²SCAN": 5.14, "LAK": 5.46, "HSE06": 5.09}, {"member": "cell 2, site 107, O 98 (In2Zn)", "r²SCAN": 6.95, "LAK": 7.32, "HSE06": 6.9}, {"member": "cell 2, site 152, O 114 (In3)", "note": "Its form leaves a lasting rearrangement of the film.", "r²SCAN": 5.08, "LAK": 5.16, "HSE06": 5.19}, {"member": "cell 2, site 155, O 76 (In3)", "r²SCAN": 5.78, "LAK": 6.12, "HSE06": 5.73}, {"member": "cell 2, site 84, O 93 (InZn2)", "note": "Its form leaves a lasting rearrangement of the film.", "r²SCAN": 3.68, "LAK": 4.04, "HSE06": 3.72}, {"member": "cell 3, site 115, O 75 (InGaZn)", "r²SCAN": 2.9, "LAK": 3.23, "HSE06": 2.94}, {"member": "cell 3, site 140, O 79 (InZn2)", "r²SCAN": 3.68, "LAK": 4.1, "HSE06": 3.66}, {"member": "cell 3, site 146, O 162 (InGaZn)", "r²SCAN": 4.35, "LAK": 4.69, "HSE06": 4.34}, {"member": "cell 3, site 80, O 167 (In3)", "r²SCAN": 6.71, "LAK": 7.0, "HSE06": 6.65}, {"member": "cell 4, site 132, O 119 (Ga2)", "r²SCAN": 5.95, "LAK": 5.83, "HSE06": 6.11}, {"member": "cell 4, site 151, O 157 (In2Zn)", "r²SCAN": 4.32, "LAK": 4.65, "HSE06": 4.34}, {"member": "cell 4, site 159, O 138 (InZn)", "r²SCAN": 5.47, "LAK": 5.38, "HSE06": 5.62}, {"member": "cell 4, site 79, O 76 (GaZn)", "note": "Its form relaxes to another structure in HSE06.", "r²SCAN": 4.2, "LAK": 4.4, "HSE06": 4.29}, {"member": "cell 5, site 146, O 75 (InGa)", "r²SCAN": 6.26, "LAK": 6.42, "HSE06": 6.32}, {"member": "cell 5, site 170, O 143 (In2Ga)", "r²SCAN": 4.86, "LAK": 5.13, "HSE06": 4.84}, {"member": "cell 5, site 77, O 85 (In2Zn)", "r²SCAN": 5.77, "LAK": 5.82, "HSE06": 5.86}, {"member": "cell 5, site 92, O 89 (In3)", "r²SCAN": 4.89, "LAK": 5.3, "HSE06": 4.8}, {"member": "cell 6, site 108, O 81 (In2Zn)", "note": "Its form leaves a lasting rearrangement of the film.", "r²SCAN": 3.97, "LAK": 3.97, "HSE06": 4.08}, {"member": "cell 6, site 131, O 82 (InGaZn)", "note": "Its form lies over another that a wider search found at its site.", "r²SCAN": 4.55, "LAK": 4.73, "HSE06": 4.61}, {"member": "cell 6, site 140, O 162 (GaZn2)", "r²SCAN": 5.94, "LAK": 6.2, "HSE06": 5.96}, {"member": "cell 6, site 99, O 114 (In2Zn)", "r²SCAN": 3.93, "LAK": 4.25, "HSE06": 3.9}, {"member": "cell 7, site 111, O 170 (InGaZn)", "r²SCAN": 4.49, "LAK": 4.53, "HSE06": 4.55}, {"member": "cell 7, site 149, O 78 (In2Zn)", "note": "Its form lies over another that a wider search found at its site.", "r²SCAN": 5.68, "LAK": 5.91, "HSE06": 5.73}, {"member": "cell 7, site 149, from a later search, O 78 (In2Zn)", "note": "Its form leaves a lasting rearrangement of the film.", "r²SCAN": 5.35, "LAK": 5.58, "HSE06": 5.39}, {"member": "cell 7, site 160, O 169 (Ga2)", "r²SCAN": 7.36, "LAK": 7.13, "HSE06": 7.54}, {"member": "cell 7, site 90, O 109 (In3)", "note": "Its form lies over another that a wider search found at its site.", "r²SCAN": 6.56, "LAK": 6.85, "HSE06": 6.53}, {"member": "cell 8, site 120, O 87 (InGa)", "note": "Its form leaves a lasting rearrangement of the film. Its form lies over another that a wider search found at its site.", "r²SCAN": 6.43, "LAK": 6.29, "HSE06": 6.57}, {"member": "cell 8, site 126, O 79 (InZn2)", "note": "Its form leaves a lasting rearrangement of the film.", "r²SCAN": 6.07, "LAK": 6.38, "HSE06": 6.09}, {"member": "cell 8, site 147, O 121 (In2)", "r²SCAN": 6.38, "LAK": 6.8, "HSE06": 6.28}, {"member": "cell 8, site 152, O 155 (In3)", "note": "Its form leaves a lasting rearrangement of the film.", "r²SCAN": 5.25, "LAK": 5.22, "HSE06": 5.4}], "agreement": {"margin": 0.02, "all methods": {"on_each_member's_sign": {"agree": 33, "disagree": 0}, "on_each_pair's_order": {"agree": 494, "disagree": 28, "too_close_to_tell": 6}}, "LAK against r²SCAN": {"on_each_member's_sign": {"agree": 33, "disagree": 0}, "on_each_pair's_order": {"agree": 502, "disagree": 19, "too_close_to_tell": 7}, "mean_difference": 0.204, "mean_absolute_difference_as_percent_of_the_mean_size": 4.5, "mean_absolute_difference_in_changes_between_members_as_percent_of_their_mean_size": 15.8}, "HSE06 against r²SCAN": {"on_each_member's_sign": {"agree": 33, "disagree": 0}, "on_each_pair's_order": {"agree": 514, "disagree": 4, "too_close_to_tell": 10}, "mean_difference": 0.0333, "mean_absolute_difference_as_percent_of_the_mean_size": 1.3, "mean_absolute_difference_in_changes_between_members_as_percent_of_their_mean_size": 7.1}}}, {"quantity": "the size of ⁷¹Ga's C_Q at the nearest metal to an H on metal at charge −1, in MHz", "methods_and_checks": ["Plane-wave PAW DFT in VASP 6.6.1, with the potentials In_d, Ga_d_GW, Zn, O and H, at 450 eV, in a periodic amorphous cell of about 72 metal atoms, made self-consistent at the one k-point (¼, ¼, ¼). Each run begins with a rough one in PBEsol, which in a charged cell gives a BRMIX warning, as it starts from neutral atoms. Every run is a single point at a structure that r²SCAN relaxed in our DFT code, in a cell that a learned potential had quenched. A defect's structure is a minimum from a search about one site. It needn't be the lowest there, nor its charge the stable one. The cell has one defect for about 100 O, and a uniform background cancels any charge. Its O are matched to the perfect film's by the least movement, which also names any vacant site, and a distance from the defect is from the nearest of that site and its H. r²SCAN and LAK are meta-GGAs, and HSE06 is a screened hybrid. A quadrupole coupling, as NMR sees it, is C_Q = eQV_zz/h, where V_zz is the largest principal value in size of the electric field gradient at the nucleus, with the atoms at rest and no spin. η is that tensor's asymmetry, from 0 to 1, and near 1 the sign of C_Q means little. Q is 2.85783 for ²H, −25.58 for ¹⁷O, 772 for ¹¹⁵In, 107 for ⁷¹Ga and 122 for ⁶⁷Zn, in mb (Pyykkö, Mol. Phys. 116, 1328, 2018), the last good to 8%. The cores are frozen, so their polarisation is left out. The atoms described are any H, any hydroxyl's O, the nearest metal to any H on metal and, where electrons are trapped, the nearby metal or pair of metals whose spheres gain most s electrons in r²SCAN. Beside an H, those must also match the metals that hold the electrons in our DFT code. If that leaves no O or no metal, the most changed one is added, which is that within 4 Å whose 1s level the defect moves most, up or down. In, Ga and Zn count as bonded to O within 2.65, 2.35 and 2.5 Å, and to H within 2.45, 2.2 and 2.25, and H to O within 1.3. Against PySCF's r²SCAN with all electrons in 11 small molecules, the gradients at In, Ga and Zn were on average 10 to 12% too small with the usual potentials, and 2 to 4% with semicore ones, which free the next s and p shells. With either they were about 4% too small at O, and 3% too large at H. In four cells of amorphous InGaZnO₄, semicore potentials raised In's by 10%, Ga's by 9% and Zn's by 4%. No value here is corrected for that. In five defects' cells with the usual potentials, a cutoff of 600 eV or four k-points moved an element's in r²SCAN by under 1% on average. No larger cell was tried, and no second code has repeated a film. Against seven measured couplings of Zn, Ga and O in crystalline oxides and hydroxides, r²SCAN's median miss was 20%, which misses our bar of 15%, LAK's 20% and HSE06's 18%. r²SCAN's were 20 to 26% too small at three Ga, 43% at the one Zn, and up to 17% too large at three O. With semicore potentials, which we tried afterwards, its median miss was 18%. We found none at In or H, or in a film."], "members": [{"member": "cell 1, site 144, Ga 40 (4 O and 1 H)", "note": "Its form is of a sort that usually isn't the lowest at this charge.", "r²SCAN": 11.9, "LAK": 11.9, "HSE06": 12.5}, {"member": "cell 1, site 74, Ga 51 (4 O and 1 H)", "note": "Its form is of a sort that usually isn't the lowest at this charge.", "r²SCAN": 2.6, "LAK": 2.8, "HSE06": 2.9}, {"member": "cell 2, site 152, Ga 40 (3 O and 1 H)", "note": "Its form leaves a lasting rearrangement of the film. Its form is of a sort that usually isn't the lowest at this charge.", "r²SCAN": 14.3, "LAK": 14.4, "HSE06": 14.5}, {"member": "cell 3, site 115, Ga 40 (4 O and 1 H)", "note": "Its form is of a sort that usually isn't the lowest at this charge.", "r²SCAN": 9.1, "LAK": 9.1, "HSE06": 9.6}, {"member": "cell 4, site 79, Ga 49 (3 O and 1 H)", "note": "Its form is of a sort that usually isn't the lowest at this charge.", "r²SCAN": 27.6, "LAK": 27.6, "HSE06": 28.5}, {"member": "cell 6, site 131, Ga 53 (3 O and 1 H)", "note": "Its form leaves a lasting rearrangement of the film. Its form is of a sort that usually isn't the lowest at this charge.", "r²SCAN": 28.9, "LAK": 29.0, "HSE06": 29.5}, {"member": "cell 7, site 160, Ga 41 (4 O and 1 H)", "note": "Its form is of a sort that usually isn't the lowest at this charge.", "r²SCAN": 18.3, "LAK": 18.4, "HSE06": 19.2}, {"member": "cell 8, site 126, Ga 39 (5 O and 1 H)", "note": "Its form is of a sort that usually isn't the lowest at this charge.", "r²SCAN": 25.8, "LAK": 26.1, "HSE06": 26.6}], "agreement": {"margin": 0.2, "all methods": {"on_each_member's_sign": {"agree": 8, "disagree": 0}, "on_each_pair's_order": {"agree": 28, "disagree": 0}}, "LAK against r²SCAN": {"on_each_member's_sign": {"agree": 8, "disagree": 0}, "on_each_pair's_order": {"agree": 28, "disagree": 0}, "mean_difference": 0.1, "mean_absolute_difference_as_percent_of_the_mean_size": 0.6, "mean_absolute_difference_in_changes_between_members_as_percent_of_their_mean_size": 1.1}, "HSE06 against r²SCAN": {"on_each_member's_sign": {"agree": 8, "disagree": 0}, "on_each_pair's_order": {"agree": 28, "disagree": 0}, "mean_difference": 0.6, "mean_absolute_difference_as_percent_of_the_mean_size": 3.5, "mean_absolute_difference_in_changes_between_members_as_percent_of_their_mean_size": 2.7}}}, {"quantity": "the size of ⁶⁷Zn's C_Q at the most changed metal within 4 Å at charge +1, in MHz", "methods_and_checks": ["Plane-wave PAW DFT in VASP 6.6.1, with the potentials In_d, Ga_d_GW, Zn, O and H, at 450 eV, in a periodic amorphous cell of about 72 metal atoms, made self-consistent at the one k-point (¼, ¼, ¼). Each run begins with a rough one in PBEsol, which in a charged cell gives a BRMIX warning, as it starts from neutral atoms. Every run is a single point at a structure that r²SCAN relaxed in our DFT code, in a cell that a learned potential had quenched. A defect's structure is a minimum from a search about one site. It needn't be the lowest there, nor its charge the stable one. The cell has one defect for about 100 O, and a uniform background cancels any charge. Its O are matched to the perfect film's by the least movement, which also names any vacant site, and a distance from the defect is from the nearest of that site and its H. r²SCAN and LAK are meta-GGAs, and HSE06 is a screened hybrid. A quadrupole coupling, as NMR sees it, is C_Q = eQV_zz/h, where V_zz is the largest principal value in size of the electric field gradient at the nucleus, with the atoms at rest and no spin. η is that tensor's asymmetry, from 0 to 1, and near 1 the sign of C_Q means little. Q is 2.85783 for ²H, −25.58 for ¹⁷O, 772 for ¹¹⁵In, 107 for ⁷¹Ga and 122 for ⁶⁷Zn, in mb (Pyykkö, Mol. Phys. 116, 1328, 2018), the last good to 8%. The cores are frozen, so their polarisation is left out. The atoms described are any H, any hydroxyl's O, the nearest metal to any H on metal and, where electrons are trapped, the nearby metal or pair of metals whose spheres gain most s electrons in r²SCAN. Beside an H, those must also match the metals that hold the electrons in our DFT code. If that leaves no O or no metal, the most changed one is added, which is that within 4 Å whose 1s level the defect moves most, up or down. In, Ga and Zn count as bonded to O within 2.65, 2.35 and 2.5 Å, and to H within 2.45, 2.2 and 2.25, and H to O within 1.3. Against PySCF's r²SCAN with all electrons in 11 small molecules, the gradients at In, Ga and Zn were on average 10 to 12% too small with the usual potentials, and 2 to 4% with semicore ones, which free the next s and p shells. With either they were about 4% too small at O, and 3% too large at H. In four cells of amorphous InGaZnO₄, semicore potentials raised In's by 10%, Ga's by 9% and Zn's by 4%. No value here is corrected for that. In five defects' cells with the usual potentials, a cutoff of 600 eV or four k-points moved an element's in r²SCAN by under 1% on average. No larger cell was tried, and no second code has repeated a film. Against seven measured couplings of Zn, Ga and O in crystalline oxides and hydroxides, r²SCAN's median miss was 20%, which misses our bar of 15%, LAK's 20% and HSE06's 18%. r²SCAN's were 20 to 26% too small at three Ga, 43% at the one Zn, and up to 17% too large at three O. With semicore potentials, which we tried afterwards, its median miss was 18%. We found none at In or H, or in a film."], "members": [{"member": "cell 1, site 144, Zn 68 (3 O)", "r²SCAN": 51.3, "LAK": 52.3, "HSE06": 52.0}, {"member": "cell 2, site 84, Zn 54 (4 O)", "note": "Its form leaves a lasting rearrangement of the film.", "r²SCAN": 21.7, "LAK": 22.1, "HSE06": 21.9}, {"member": "cell 3, site 140, Zn 55 (4 O)", "r²SCAN": 15.4, "LAK": 15.6, "HSE06": 15.8}, {"member": "cell 4, site 79, Zn 60 (3 O)", "note": "Its form relaxes to another structure in HSE06.", "r²SCAN": 50.4, "LAK": 51.4, "HSE06": 50.9}, {"member": "cell 6, site 140, Zn 69 (4 O)", "r²SCAN": 43.2, "LAK": 43.7, "HSE06": 44.4}, {"member": "cell 6, site 99, Zn 58 (5 O)", "r²SCAN": 9.0, "LAK": 9.2, "HSE06": 9.1}, {"member": "cell 8, site 152, Zn 60 (4 O)", "note": "Its form leaves a lasting rearrangement of the film.", "r²SCAN": 30.8, "LAK": 31.1, "HSE06": 32.2}], "agreement": {"margin": 0.2, "all methods": {"on_each_member's_sign": {"agree": 7, "disagree": 0}, "on_each_pair's_order": {"agree": 21, "disagree": 0}}, "LAK against r²SCAN": {"on_each_member's_sign": {"agree": 7, "disagree": 0}, "on_each_pair's_order": {"agree": 21, "disagree": 0}, "mean_difference": 0.514, "mean_absolute_difference_as_percent_of_the_mean_size": 1.6, "mean_absolute_difference_in_changes_between_members_as_percent_of_their_mean_size": 1.9}, "HSE06 against r²SCAN": {"on_each_member's_sign": {"agree": 7, "disagree": 0}, "on_each_pair's_order": {"agree": 21, "disagree": 0}, "mean_difference": 0.643, "mean_absolute_difference_as_percent_of_the_mean_size": 2.0, "mean_absolute_difference_in_changes_between_members_as_percent_of_their_mean_size": 2.8}}}, {"quantity": "the size of ⁶⁷Zn's C_Q at the nearest metal to an H on metal at charge −1, in MHz", "methods_and_checks": ["Plane-wave PAW DFT in VASP 6.6.1, with the potentials In_d, Ga_d_GW, Zn, O and H, at 450 eV, in a periodic amorphous cell of about 72 metal atoms, made self-consistent at the one k-point (¼, ¼, ¼). Each run begins with a rough one in PBEsol, which in a charged cell gives a BRMIX warning, as it starts from neutral atoms. Every run is a single point at a structure that r²SCAN relaxed in our DFT code, in a cell that a learned potential had quenched. A defect's structure is a minimum from a search about one site. It needn't be the lowest there, nor its charge the stable one. The cell has one defect for about 100 O, and a uniform background cancels any charge. Its O are matched to the perfect film's by the least movement, which also names any vacant site, and a distance from the defect is from the nearest of that site and its H. r²SCAN and LAK are meta-GGAs, and HSE06 is a screened hybrid. A quadrupole coupling, as NMR sees it, is C_Q = eQV_zz/h, where V_zz is the largest principal value in size of the electric field gradient at the nucleus, with the atoms at rest and no spin. η is that tensor's asymmetry, from 0 to 1, and near 1 the sign of C_Q means little. Q is 2.85783 for ²H, −25.58 for ¹⁷O, 772 for ¹¹⁵In, 107 for ⁷¹Ga and 122 for ⁶⁷Zn, in mb (Pyykkö, Mol. Phys. 116, 1328, 2018), the last good to 8%. The cores are frozen, so their polarisation is left out. The atoms described are any H, any hydroxyl's O, the nearest metal to any H on metal and, where electrons are trapped, the nearby metal or pair of metals whose spheres gain most s electrons in r²SCAN. Beside an H, those must also match the metals that hold the electrons in our DFT code. If that leaves no O or no metal, the most changed one is added, which is that within 4 Å whose 1s level the defect moves most, up or down. In, Ga and Zn count as bonded to O within 2.65, 2.35 and 2.5 Å, and to H within 2.45, 2.2 and 2.25, and H to O within 1.3. Against PySCF's r²SCAN with all electrons in 11 small molecules, the gradients at In, Ga and Zn were on average 10 to 12% too small with the usual potentials, and 2 to 4% with semicore ones, which free the next s and p shells. With either they were about 4% too small at O, and 3% too large at H. In four cells of amorphous InGaZnO₄, semicore potentials raised In's by 10%, Ga's by 9% and Zn's by 4%. No value here is corrected for that. In five defects' cells with the usual potentials, a cutoff of 600 eV or four k-points moved an element's in r²SCAN by under 1% on average. No larger cell was tried, and no second code has repeated a film. Against seven measured couplings of Zn, Ga and O in crystalline oxides and hydroxides, r²SCAN's median miss was 20%, which misses our bar of 15%, LAK's 20% and HSE06's 18%. r²SCAN's were 20 to 26% too small at three Ga, 43% at the one Zn, and up to 17% too large at three O. With semicore potentials, which we tried afterwards, its median miss was 18%. We found none at In or H, or in a film."], "members": [{"member": "cell 1, site 85, Zn 70 (3 O and 1 H)", "note": "Its form is of a sort that usually isn't the lowest at this charge.", "r²SCAN": 31.1, "LAK": 31.5, "HSE06": 31.9}, {"member": "cell 2, site 107, Zn 57 (3 O and 1 H)", "note": "Its form leaves a lasting rearrangement of the film. Its form is of a sort that usually isn't the lowest at this charge.", "r²SCAN": 11.3, "LAK": 11.3, "HSE06": 11.4}, {"member": "cell 2, site 84, Zn 54 (3 O and 1 H)", "note": "Its form is of a sort that usually isn't the lowest at this charge.", "r²SCAN": 30.9, "LAK": 31.4, "HSE06": 31.6}, {"member": "cell 3, site 146, Zn 70 (3 O and 1 H)", "note": "Its form leaves a lasting rearrangement of the film. Its form is of a sort that usually isn't the lowest at this charge.", "r²SCAN": 8.9, "LAK": 9.1, "HSE06": 9.5}, {"member": "cell 4, site 132, Zn 59 (4 O and 1 H)", "note": "Its form is of a sort that usually isn't the lowest at this charge.", "r²SCAN": 17.1, "LAK": 17.5, "HSE06": 17.6}, {"member": "cell 4, site 151, Zn 58 (4 O and 1 H)", "note": "Its form is of a sort that usually isn't the lowest at this charge.", "r²SCAN": 16.8, "LAK": 17.5, "HSE06": 17.5}, {"member": "cell 4, site 159, Zn 65 (3 O and 1 H)", "note": "Its form leaves a lasting rearrangement of the film. Its form is of a sort that usually isn't the lowest at this charge.", "r²SCAN": 12.7, "LAK": 13.0, "HSE06": 13.1}, {"member": "cell 5, site 170, Zn 59 (3 O and 1 H)", "note": "Its form is of a sort that usually isn't the lowest at this charge.", "r²SCAN": 22.1, "LAK": 22.6, "HSE06": 23.1}, {"member": "cell 6, site 108, Zn 54 (3 O and 1 H)", "note": "Its form is of a sort that usually isn't the lowest at this charge.", "r²SCAN": 22.7, "LAK": 23.4, "HSE06": 23.5}, {"member": "cell 6, site 140, Zn 69 (3 O and 1 H)", "note": "Its form is of a sort that usually isn't the lowest at this charge.", "r²SCAN": 23.3, "LAK": 23.3, "HSE06": 24.2}], "agreement": {"margin": 0.2, "all methods": {"on_each_member's_sign": {"agree": 10, "disagree": 0}, "on_each_pair's_order": {"agree": 42, "disagree": 0, "too_close_to_tell": 3}}, "LAK against r²SCAN": {"on_each_member's_sign": {"agree": 10, "disagree": 0}, "on_each_pair's_order": {"agree": 42, "disagree": 0, "too_close_to_tell": 3}, "mean_difference": 0.37, "mean_absolute_difference_as_percent_of_the_mean_size": 1.9, "mean_absolute_difference_in_changes_between_members_as_percent_of_their_mean_size": 3.2}, "HSE06 against r²SCAN": {"on_each_member's_sign": {"agree": 10, "disagree": 0}, "on_each_pair's_order": {"agree": 43, "disagree": 0, "too_close_to_tell": 2}, "mean_difference": 0.65, "mean_absolute_difference_as_percent_of_the_mean_size": 3.3, "mean_absolute_difference_in_changes_between_members_as_percent_of_their_mean_size": 3.3}}}, {"quantity": "the size of ⁷¹Ga's C_Q at the most changed metal within 4 Å at charge +1, in MHz", "methods_and_checks": ["Plane-wave PAW DFT in VASP 6.6.1, with the potentials In_d, Ga_d_GW, Zn, O and H, at 450 eV, in a periodic amorphous cell of about 72 metal atoms, made self-consistent at the one k-point (¼, ¼, ¼). Each run begins with a rough one in PBEsol, which in a charged cell gives a BRMIX warning, as it starts from neutral atoms. Every run is a single point at a structure that r²SCAN relaxed in our DFT code, in a cell that a learned potential had quenched. A defect's structure is a minimum from a search about one site. It needn't be the lowest there, nor its charge the stable one. The cell has one defect for about 100 O, and a uniform background cancels any charge. Its O are matched to the perfect film's by the least movement, which also names any vacant site, and a distance from the defect is from the nearest of that site and its H. r²SCAN and LAK are meta-GGAs, and HSE06 is a screened hybrid. A quadrupole coupling, as NMR sees it, is C_Q = eQV_zz/h, where V_zz is the largest principal value in size of the electric field gradient at the nucleus, with the atoms at rest and no spin. η is that tensor's asymmetry, from 0 to 1, and near 1 the sign of C_Q means little. Q is 2.85783 for ²H, −25.58 for ¹⁷O, 772 for ¹¹⁵In, 107 for ⁷¹Ga and 122 for ⁶⁷Zn, in mb (Pyykkö, Mol. Phys. 116, 1328, 2018), the last good to 8%. The cores are frozen, so their polarisation is left out. The atoms described are any H, any hydroxyl's O, the nearest metal to any H on metal and, where electrons are trapped, the nearby metal or pair of metals whose spheres gain most s electrons in r²SCAN. Beside an H, those must also match the metals that hold the electrons in our DFT code. If that leaves no O or no metal, the most changed one is added, which is that within 4 Å whose 1s level the defect moves most, up or down. In, Ga and Zn count as bonded to O within 2.65, 2.35 and 2.5 Å, and to H within 2.45, 2.2 and 2.25, and H to O within 1.3. Against PySCF's r²SCAN with all electrons in 11 small molecules, the gradients at In, Ga and Zn were on average 10 to 12% too small with the usual potentials, and 2 to 4% with semicore ones, which free the next s and p shells. With either they were about 4% too small at O, and 3% too large at H. In four cells of amorphous InGaZnO₄, semicore potentials raised In's by 10%, Ga's by 9% and Zn's by 4%. No value here is corrected for that. In five defects' cells with the usual potentials, a cutoff of 600 eV or four k-points moved an element's in r²SCAN by under 1% on average. No larger cell was tried, and no second code has repeated a film. Against seven measured couplings of Zn, Ga and O in crystalline oxides and hydroxides, r²SCAN's median miss was 20%, which misses our bar of 15%, LAK's 20% and HSE06's 18%. r²SCAN's were 20 to 26% too small at three Ga, 43% at the one Zn, and up to 17% too large at three O. With semicore potentials, which we tried afterwards, its median miss was 18%. We found none at In or H, or in a film."], "members": [{"member": "cell 3, site 115, Ga 37 (5 O)", "r²SCAN": 15.9, "LAK": 16.2, "HSE06": 16.7}, {"member": "cell 3, site 146, Ga 45 (5 O)", "r²SCAN": 21.1, "LAK": 21.7, "HSE06": 21.9}, {"member": "cell 5, site 146, Ga 51 (4 O)", "r²SCAN": 20.8, "LAK": 20.9, "HSE06": 21.6}, {"member": "cell 7, site 111, Ga 49 (4 O)", "r²SCAN": 25.4, "LAK": 25.6, "HSE06": 26.1}, {"member": "cell 7, site 160, Ga 53 (4 O)", "r²SCAN": 15.6, "LAK": 15.6, "HSE06": 16.4}, {"member": "cell 8, site 120, Ga 37 (4 O)", "note": "Its form leaves a lasting rearrangement of the film. Its form lies over another that a wider search found at its site.", "r²SCAN": 15.0, "LAK": 15.0, "HSE06": 15.6}, {"member": "cell 8, site 147, Ga 45 (4 O)", "r²SCAN": 22.0, "LAK": 22.3, "HSE06": 22.9}], "agreement": {"margin": 0.2, "all methods": {"on_each_member's_sign": {"agree": 7, "disagree": 0}, "on_each_pair's_order": {"agree": 21, "disagree": 0}}, "LAK against r²SCAN": {"on_each_member's_sign": {"agree": 7, "disagree": 0}, "on_each_pair's_order": {"agree": 21, "disagree": 0}, "mean_difference": 0.214, "mean_absolute_difference_as_percent_of_the_mean_size": 1.1, "mean_absolute_difference_in_changes_between_members_as_percent_of_their_mean_size": 5.3}, "HSE06 against r²SCAN": {"on_each_member's_sign": {"agree": 7, "disagree": 0}, "on_each_pair's_order": {"agree": 21, "disagree": 0}, "mean_difference": 0.771, "mean_absolute_difference_as_percent_of_the_mean_size": 4.0, "mean_absolute_difference_in_changes_between_members_as_percent_of_their_mean_size": 2.2}}}, {"quantity": "the size of ⁷¹Ga's C_Q at a metal with a share of the trapped electrons at charge −1 (with two electrons trapped on metals), in MHz", "methods_and_checks": ["Plane-wave PAW DFT in VASP 6.6.1, with the potentials In_d, Ga_d_GW, Zn, O and H, at 450 eV, in a periodic amorphous cell of about 72 metal atoms, made self-consistent at the one k-point (¼, ¼, ¼). Each run begins with a rough one in PBEsol, which in a charged cell gives a BRMIX warning, as it starts from neutral atoms. Every run is a single point at a structure that r²SCAN relaxed in our DFT code, in a cell that a learned potential had quenched. A defect's structure is a minimum from a search about one site. It needn't be the lowest there, nor its charge the stable one. The cell has one defect for about 100 O, and a uniform background cancels any charge. Its O are matched to the perfect film's by the least movement, which also names any vacant site, and a distance from the defect is from the nearest of that site and its H. r²SCAN and LAK are meta-GGAs, and HSE06 is a screened hybrid. A quadrupole coupling, as NMR sees it, is C_Q = eQV_zz/h, where V_zz is the largest principal value in size of the electric field gradient at the nucleus, with the atoms at rest and no spin. η is that tensor's asymmetry, from 0 to 1, and near 1 the sign of C_Q means little. Q is 2.85783 for ²H, −25.58 for ¹⁷O, 772 for ¹¹⁵In, 107 for ⁷¹Ga and 122 for ⁶⁷Zn, in mb (Pyykkö, Mol. Phys. 116, 1328, 2018), the last good to 8%. The cores are frozen, so their polarisation is left out. The atoms described are any H, any hydroxyl's O, the nearest metal to any H on metal and, where electrons are trapped, the nearby metal or pair of metals whose spheres gain most s electrons in r²SCAN. Beside an H, those must also match the metals that hold the electrons in our DFT code. If that leaves no O or no metal, the most changed one is added, which is that within 4 Å whose 1s level the defect moves most, up or down. In, Ga and Zn count as bonded to O within 2.65, 2.35 and 2.5 Å, and to H within 2.45, 2.2 and 2.25, and H to O within 1.3. Against PySCF's r²SCAN with all electrons in 11 small molecules, the gradients at In, Ga and Zn were on average 10 to 12% too small with the usual potentials, and 2 to 4% with semicore ones, which free the next s and p shells. With either they were about 4% too small at O, and 3% too large at H. In four cells of amorphous InGaZnO₄, semicore potentials raised In's by 10%, Ga's by 9% and Zn's by 4%. No value here is corrected for that. In five defects' cells with the usual potentials, a cutoff of 600 eV or four k-points moved an element's in r²SCAN by under 1% on average. No larger cell was tried, and no second code has repeated a film. Against seven measured couplings of Zn, Ga and O in crystalline oxides and hydroxides, r²SCAN's median miss was 20%, which misses our bar of 15%, LAK's 20% and HSE06's 18%. r²SCAN's were 20 to 26% too small at three Ga, 43% at the one Zn, and up to 17% too large at three O. With semicore potentials, which we tried afterwards, its median miss was 18%. We found none at In or H, or in a film."], "members": [{"member": "cell 3, site 80, Ga 52 (3 O)", "note": "Its form is shallow in r²SCAN, and may ionise in a larger cell. Its form leaves a lasting rearrangement of the film. Its form is of a sort that in HSE06 is almost never as stable as charge +1, except in Ga-rich films with no In.", "r²SCAN": 14.3, "LAK": 15.0, "HSE06": 14.8}, {"member": "cell 5, site 170, Ga 52 (3 O)", "note": "Its form is shallow in r²SCAN, and may ionise in a larger cell. Its form lies over another that a wider search found at its site. Its form is of a sort that in HSE06 is almost never as stable as charge +1, except in Ga-rich films with no In.", "r²SCAN": 18.7, "LAK": 20.3, "HSE06": 19.6}, {"member": "cell 5, site 92, Ga 41 (3 O)", "note": "Its form is of a sort that in HSE06 is almost never as stable as charge +1, except in Ga-rich films with no In.", "r²SCAN": 34.7, "LAK": 35.8, "HSE06": 36.4}, {"member": "cell 7, site 160, Ga 40 (3 O)", "note": "Its form leaves a lasting rearrangement of the film. Its form is of a sort that in HSE06 is almost never as stable as charge +1, except in Ga-rich films with no In. Its form relaxes to another structure in HSE06.", "r²SCAN": 16.5, "LAK": 17.4, "HSE06": 17.1}, {"member": "cell 7, site 90, Ga 40 (3 O)", "note": "Its form leaves a lasting rearrangement of the film. Its form is of a sort that in HSE06 is almost never as stable as charge +1, except in Ga-rich films with no In.", "r²SCAN": 15.7, "LAK": 17.2, "HSE06": 16.1}], "agreement": {"margin": 0.2, "all methods": {"on_each_member's_sign": {"agree": 5, "disagree": 0}, "on_each_pair's_order": {"agree": 9, "disagree": 0, "too_close_to_tell": 1}}, "LAK against r²SCAN": {"on_each_member's_sign": {"agree": 5, "disagree": 0}, "on_each_pair's_order": {"agree": 9, "disagree": 0, "too_close_to_tell": 1}, "mean_difference": 1.16, "mean_absolute_difference_as_percent_of_the_mean_size": 5.8, "mean_absolute_difference_in_changes_between_members_as_percent_of_their_mean_size": 5.5}, "HSE06 against r²SCAN": {"on_each_member's_sign": {"agree": 5, "disagree": 0}, "on_each_pair's_order": {"agree": 10, "disagree": 0}, "mean_difference": 0.82, "mean_absolute_difference_as_percent_of_the_mean_size": 4.1, "mean_absolute_difference_in_changes_between_members_as_percent_of_their_mean_size": 6.8}}}, {"quantity": "the size of ⁶⁷Zn's C_Q at a metal with a share of the trapped electrons at charge −1 (with two electrons trapped on metals), in MHz", "methods_and_checks": ["Plane-wave PAW DFT in VASP 6.6.1, with the potentials In_d, Ga_d_GW, Zn, O and H, at 450 eV, in a periodic amorphous cell of about 72 metal atoms, made self-consistent at the one k-point (¼, ¼, ¼). Each run begins with a rough one in PBEsol, which in a charged cell gives a BRMIX warning, as it starts from neutral atoms. Every run is a single point at a structure that r²SCAN relaxed in our DFT code, in a cell that a learned potential had quenched. A defect's structure is a minimum from a search about one site. It needn't be the lowest there, nor its charge the stable one. The cell has one defect for about 100 O, and a uniform background cancels any charge. Its O are matched to the perfect film's by the least movement, which also names any vacant site, and a distance from the defect is from the nearest of that site and its H. r²SCAN and LAK are meta-GGAs, and HSE06 is a screened hybrid. A quadrupole coupling, as NMR sees it, is C_Q = eQV_zz/h, where V_zz is the largest principal value in size of the electric field gradient at the nucleus, with the atoms at rest and no spin. η is that tensor's asymmetry, from 0 to 1, and near 1 the sign of C_Q means little. Q is 2.85783 for ²H, −25.58 for ¹⁷O, 772 for ¹¹⁵In, 107 for ⁷¹Ga and 122 for ⁶⁷Zn, in mb (Pyykkö, Mol. Phys. 116, 1328, 2018), the last good to 8%. The cores are frozen, so their polarisation is left out. The atoms described are any H, any hydroxyl's O, the nearest metal to any H on metal and, where electrons are trapped, the nearby metal or pair of metals whose spheres gain most s electrons in r²SCAN. Beside an H, those must also match the metals that hold the electrons in our DFT code. If that leaves no O or no metal, the most changed one is added, which is that within 4 Å whose 1s level the defect moves most, up or down. In, Ga and Zn count as bonded to O within 2.65, 2.35 and 2.5 Å, and to H within 2.45, 2.2 and 2.25, and H to O within 1.3. Against PySCF's r²SCAN with all electrons in 11 small molecules, the gradients at In, Ga and Zn were on average 10 to 12% too small with the usual potentials, and 2 to 4% with semicore ones, which free the next s and p shells. With either they were about 4% too small at O, and 3% too large at H. In four cells of amorphous InGaZnO₄, semicore potentials raised In's by 10%, Ga's by 9% and Zn's by 4%. No value here is corrected for that. In five defects' cells with the usual potentials, a cutoff of 600 eV or four k-points moved an element's in r²SCAN by under 1% on average. No larger cell was tried, and no second code has repeated a film. Against seven measured couplings of Zn, Ga and O in crystalline oxides and hydroxides, r²SCAN's median miss was 20%, which misses our bar of 15%, LAK's 20% and HSE06's 18%. r²SCAN's were 20 to 26% too small at three Ga, 43% at the one Zn, and up to 17% too large at three O. With semicore potentials, which we tried afterwards, its median miss was 18%. We found none at In or H, or in a film."], "members": [{"member": "cell 5, site 92, Zn 65 (3 O)", "note": "Its form is of a sort that in HSE06 is almost never as stable as charge +1, except in Ga-rich films with no In.", "r²SCAN": 25.5, "LAK": 26.1, "HSE06": 27.3}, {"member": "cell 8, site 126, Zn 59 (3 O)", "note": "Its form leaves a lasting rearrangement of the film. Its form is of a sort that in HSE06 is almost never as stable as charge +1, except in Ga-rich films with no In.", "r²SCAN": 23.2, "LAK": 24.2, "HSE06": 24.1}], "agreement": {"margin": 0.2, "all methods": {"on_each_member's_sign": {"agree": 2, "disagree": 0}, "on_each_pair's_order": {"agree": 1, "disagree": 0}}, "LAK against r²SCAN": {"on_each_member's_sign": {"agree": 2, "disagree": 0}, "on_each_pair's_order": {"agree": 1, "disagree": 0}, "mean_difference": 0.8, "mean_absolute_difference_as_percent_of_the_mean_size": 3.3, "mean_absolute_difference_in_changes_between_members_as_percent_of_their_mean_size": 17.4}, "HSE06 against r²SCAN": {"on_each_member's_sign": {"agree": 2, "disagree": 0}, "on_each_pair's_order": {"agree": 1, "disagree": 0}, "mean_difference": 1.35, "mean_absolute_difference_as_percent_of_the_mean_size": 5.5, "mean_absolute_difference_in_changes_between_members_as_percent_of_their_mean_size": 39.1}}}]}